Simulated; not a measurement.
{"material": "Pd in Ta at 600 K", "family": "solutes at the grain boundaries of liners, plugs and other chip metals", "design": {"metal": "Ta", "solute": "Pd", "kelvin": 600}, "subject": "A solute's segregation to high-angle grain boundaries of a metal", "method": "The DFT code: r²SCAN with PAW at 420 eV and Gaussian smearing of 0.2 eV, extrapolated to none, with spin where the host is Co, and a starting spin on solutes that may keep one. One solute lies in a crystal of 96 to 128 atoms, or at one of three high-angle boundaries in a periodic bicrystal of 80 to 112. The learned potential PET-OMat (or PET-MAD, for Ti, and for O and F in Co, Mo and W) picks up to four sites at each, and DFT relaxes them. The boundaries' widths, the harmonic vibrations and the thermal expansion come from such a potential. White and Coghlan's isotherm combines the sites. Each energy is corrected, from DFT's stress, for the strain that the cell would release if the grain could swell or the boundary widen. The boundary's stiffness is the potential's.", "check_against_measurements": {"summary": "No usable free energy of one solute was found measured in any of these metals, so the checks are on others. On fourteen pairs in Cu, Ni, Al, Pt and Nb, the change between two solutes was 0.28 eV off, against 0.46 for predicting no change, and on ten in Fe it was 0.55 against 0.35, mostly since P and S were 1.1 and 0.7 eV too strong, with nearly every large change in the right direction. The measured values were about 0.6 of ours, so the error grows with the strength. Four pairs in hcp metals were checked, which is too few for a verdict. Ca and Y in Mg (−0.37 and −0.25 eV) were near the −0.32 and −0.27 that we derived from single boundaries' profiles (Mouhib 2024, whose own value from the peak is about −0.16, and Robson 2016). Co and Cr in Zr were too strong by 1.2 and 0.5 eV, against tracer diffusion's −0.07 and 0 (Corvalán Moya 2007), and the cause is unchecked. In an as-grown Ru film, which needn't be at equilibrium, one impurity that segregates in our calculation wasn't enriched at the boundaries (Wang and co-workers). Nothing checks the deepest site or the added volume, and the clean boundaries' energies, which the reports print, failed a check against hot metals, by threefold in W and Mo.", "properties": {"free energy of segregation to the boundaries": {"bar": "unchecked", "least_change_taken_as_resolved": "0.7 eV"}}, "failed": {"a clean boundary's energy": "an error in a change of 0.60 in the logarithm, against a bar of 0.30 and 0.50 for predicting no change"}}, "limits": "Three ordered boundaries stand for a polycrystal's. The sites fill independently, so solutes neither attract nor repel one another, beyond their own images 5 to 10 Å away. Whether the solute would dissolve or precipitate isn't tested. A site is set aside if the boundary rebuilds around it and stays so without the solute. In the small cell one grain can slide about 1 Å towards a solute. Such sites are kept, and their number is rough. A solute with no preference comes out near −0.05 eV, since the sites that are counted can make several monolayers. The boundaries in Ti, hcp Co and Au include twins or other boundaries of low energy, since some that are more general rebuild in the potential. r²SCAN in the DFT code gives hcp Co a fault of −75 mJ/m², against a measured 27 (Korner 1983), and magnetises Pd, which is held nonmagnetic here. The causes are unchecked. A solute with spin starts from one state in each cell, and no lower one is sought. In test cells of non-magnetic metals, of which only Cu's had a grain boundary, other starts lowered none by more than 0.13 eV, except Co in Au (0.7 eV). At the twist boundaries of Ti and hcp Co, the k-mesh lacks some of the cell's symmetry along its long axis, which the DFT code may warn of. The effect wasn't measured.", "values": [{"property": "volume that one dissolved atom adds", "value": -4.15, "unit": "Å³"}, {"property": "free energy of segregation to the boundaries", "value": -0.586, "unit": "eV"}, {"property": "segregation energy at the deepest site that was calculated", "value": -0.404, "unit": "eV"}], "free_energy_of_segregation_eV_by_kelvin": {"400": -0.5, "500": -0.542, "600": -0.586, "700": -0.631, "800": -0.677, "900": -0.724}, "report": "Ta is bcc here, with a = 3.305 Å and a bulk modulus of 202 GPa.\nIn the grain, Pd (in place of one Ta, 14 neighbours at 2.86–3.33 Å and the next at 4.66) changes the volume by -4.15 Å³, or -23% of one Ta atom's. The learned potential PET-OMat relaxed that cell, and r²SCAN's forces on it were too small to ask for a further step.\nThe energy to move one Pd from the grain to each site, without vibrations, so that a negative one attracts it. The learned potential PET-OMat picked and first relaxed these sites, and r²SCAN in the DFT code relaxed them further wherever its forces asked for that. A site's number names a place in that clean boundary, and is the same for every solute in this metal. Its count can take in other sites that are nearly alike.\n  Σ11(332) tilt, clean 1.24 J/m² at 0 K:\n    -0.27 eV, counted as 15.6 sites/nm² (in place of one Ta, 0.4 Å from site 3, 12 neighbours at 2.64–3.26 Å and the next at 4.36)\n    +0.31 eV, counted as 15.6 sites/nm² (in place of one Ta, 0.4 Å from site 2, 14 neighbours at 2.78–3.61 Å and the next at 4.24)\n  Σ5(310) tilt, clean 1.55 J/m² at 0 K:\n    -0.18 eV, counted as 11.6 sites/nm² (in place of one Ta, 0.1 Å from site 2, 6 neighbours at 2.65–2.83 Å and the next at 3.12)\n    -0.17 eV, counted as 11.6 sites/nm² (in place of one Ta, 0.4 Å from site 1, with like sites only 2.94 Å apart, 10 neighbours at 2.63–3.31 Å and the next at 3.65)\n    -0.16 eV, counted as 11.6 sites/nm² (interstitial, with like sites only 2.83 Å apart, 10 neighbours at 2.46–3.35 Å and the next at 3.93)\n    +0.12 eV, counted as 11.6 sites/nm² (in place of one Ta, 0.2 Å from site 3, 13 neighbours at 2.78–3.39 Å and the next at 3.99)\n  Σ5(210) tilt, clean 1.50 J/m² at 0 K:\n    -0.40 eV, counted as 4.1 sites/nm² (in place of one Ta, 0.2 Å from site 3, with like sites only 2.63 Å apart, 12 neighbours at 2.59–3.25 Å and the next at 4.32)\n    -0.39 eV, counted as 4.1 sites/nm² (in place of one Ta, 0.0 Å from site 2, 12 neighbours at 2.69–3.26 Å and the next at 4.39)\n    -0.35 eV, counted as 4.1 sites/nm² (in place of one Ta, 0.2 Å from site 3, with like sites only 2.63 Å apart, 12 neighbours at 2.58–3.24 Å and the next at 4.32)\n    +0.11 eV, counted as 4.1 sites/nm² (interstitial, 10 neighbours at 2.54–3.21 Å and the next at 4.05)\nTo the three boundaries together, at 600 K and a quarter of a monolayer, the free energy of segregation is -0.59 eV. It would be -0.31 without the vibrations and thermal expansion, which are the learned potential's, on the structures that it relaxed.", "cells": [{"cell": "clean grain", "k_mesh": [4, 4, 4], "energy_eV": -1272872.4726593425, "stress_GPa": [[-0.051, 0.0, -0.0], [0.0, -0.051, 0.0], [-0.0, 0.0, -0.051]], "total_site_moment_bohr_magnetons": 0.0, "start_made_by": "the ideal lattice", "start_angstrom": {"symbols": ["Ta", "Ta", "Ta", "Ta", "Ta", "Ta", "Ta", "Ta", "Ta", "Ta", "Ta", "Ta", "Ta", "Ta", "Ta", "Ta", "Ta", "Ta", "Ta", "Ta", "Ta", "Ta", "Ta", "Ta", "Ta", "Ta", "Ta", "Ta", "Ta", "Ta", "Ta", "Ta", "Ta", "Ta", "Ta", "Ta", "Ta", "Ta", "Ta", "Ta", "Ta", "Ta", "Ta", "Ta", "Ta", "Ta", "Ta", "Ta", "Ta", "Ta", "Ta", "Ta", "Ta", "Ta", "Ta", "Ta", "Ta", "Ta", "Ta", "Ta", "Ta", "Ta", "Ta", "Ta", "Ta", "Ta", "Ta", "Ta", "Ta", "Ta", "Ta", "Ta", "Ta", "Ta", "Ta", "Ta", "Ta", "Ta", "Ta", "Ta", "Ta", "Ta", "Ta", "Ta", "Ta", "Ta", "Ta", "Ta", "Ta", "Ta", "Ta", "Ta", "Ta", "Ta", "Ta", "Ta", "Ta", "Ta", "Ta", "Ta", "Ta", "Ta", "Ta", "Ta", "Ta", "Ta", "Ta", "Ta", "Ta", "Ta", "Ta", "Ta", "Ta", "Ta", "Ta", "Ta", "Ta", "Ta", "Ta", "Ta", "Ta", "Ta", "Ta", "Ta", "Ta", "Ta", "Ta", "Ta"], "cell": [[13.2208, 0.0, 0.0], [0.0, 13.2208, 0.0], [0.0, 0.0, 13.2208]], "positions": [[0.0, 0.0, 0.0], [1.6526, 1.6526, 1.6526], [0.0, 0.0, 3.3052], [1.6526, 1.6526, 4.9578], [0.0, 0.0, 6.6104], [1.6526, 1.6526, 8.263], [0.0, 0.0, 9.9156], [1.6526, 1.6526, 11.5682], [0.0, 3.3052, 0.0], [1.6526, 4.9578, 1.6526], [0.0, 3.3052, 3.3052], [1.6526, 4.9578, 4.9578], [0.0, 3.3052, 6.6104], [1.6526, 4.9578, 8.263], [0.0, 3.3052, 9.9156], [1.6526, 4.9578, 11.5682], [0.0, 6.6104, 0.0], [1.6526, 8.263, 1.6526], [0.0, 6.6104, 3.3052], [1.6526, 8.263, 4.9578], [0.0, 6.6104, 6.6104], [1.6526, 8.263, 8.263], [0.0, 6.6104, 9.9156], [1.6526, 8.263, 11.5682], [0.0, 9.9156, 0.0], [1.6526, 11.5682, 1.6526], [0.0, 9.9156, 3.3052], [1.6526, 11.5682, 4.9578], [0.0, 9.9156, 6.6104], [1.6526, 11.5682, 8.263], [0.0, 9.9156, 9.9156], [1.6526, 11.5682, 11.5682], [3.3052, 0.0, 0.0], [4.9578, 1.6526, 1.6526], [3.3052, 0.0, 3.3052], [4.9578, 1.6526, 4.9578], [3.3052, 0.0, 6.6104], [4.9578, 1.6526, 8.263], [3.3052, 0.0, 9.9156], [4.9578, 1.6526, 11.5682], [3.3052, 3.3052, 0.0], [4.9578, 4.9578, 1.6526], [3.3052, 3.3052, 3.3052], [4.9578, 4.9578, 4.9578], [3.3052, 3.3052, 6.6104], [4.9578, 4.9578, 8.263], [3.3052, 3.3052, 9.9156], [4.9578, 4.9578, 11.5682], [3.3052, 6.6104, 0.0], [4.9578, 8.263, 1.6526], [3.3052, 6.6104, 3.3052], [4.9578, 8.263, 4.9578], [3.3052, 6.6104, 6.6104], [4.9578, 8.263, 8.263], [3.3052, 6.6104, 9.9156], [4.9578, 8.263, 11.5682], [3.3052, 9.9156, 0.0], [4.9578, 11.5682, 1.6526], [3.3052, 9.9156, 3.3052], [4.9578, 11.5682, 4.9578], [3.3052, 9.9156, 6.6104], [4.9578, 11.5682, 8.263], [3.3052, 9.9156, 9.9156], [4.9578, 11.5682, 11.5682], [6.6104, 0.0, 0.0], [8.263, 1.6526, 1.6526], [6.6104, 0.0, 3.3052], [8.263, 1.6526, 4.9578], [6.6104, 0.0, 6.6104], [8.263, 1.6526, 8.263], [6.6104, 0.0, 9.9156], [8.263, 1.6526, 11.5682], [6.6104, 3.3052, 0.0], [8.263, 4.9578, 1.6526], [6.6104, 3.3052, 3.3052], [8.263, 4.9578, 4.9578], [6.6104, 3.3052, 6.6104], [8.263, 4.9578, 8.263], [6.6104, 3.3052, 9.9156], [8.263, 4.9578, 11.5682], [6.6104, 6.6104, 0.0], [8.263, 8.263, 1.6526], [6.6104, 6.6104, 3.3052], [8.263, 8.263, 4.9578], [6.6104, 6.6104, 6.6104], [8.263, 8.263, 8.263], [6.6104, 6.6104, 9.9156], [8.263, 8.263, 11.5682], [6.6104, 9.9156, 0.0], [8.263, 11.5682, 1.6526], [6.6104, 9.9156, 3.3052], [8.263, 11.5682, 4.9578], [6.6104, 9.9156, 6.6104], [8.263, 11.5682, 8.263], [6.6104, 9.9156, 9.9156], [8.263, 11.5682, 11.5682], [9.9156, 0.0, 0.0], [11.5682, 1.6526, 1.6526], [9.9156, 0.0, 3.3052], [11.5682, 1.6526, 4.9578], [9.9156, 0.0, 6.6104], [11.5682, 1.6526, 8.263], [9.9156, 0.0, 9.9156], [11.5682, 1.6526, 11.5682], [9.9156, 3.3052, 0.0], [11.5682, 4.9578, 1.6526], [9.9156, 3.3052, 3.3052], [11.5682, 4.9578, 4.9578], [9.9156, 3.3052, 6.6104], [11.5682, 4.9578, 8.263], [9.9156, 3.3052, 9.9156], [11.5682, 4.9578, 11.5682], [9.9156, 6.6104, 0.0], [11.5682, 8.263, 1.6526], [9.9156, 6.6104, 3.3052], [11.5682, 8.263, 4.9578], [9.9156, 6.6104, 6.6104], [11.5682, 8.263, 8.263], [9.9156, 6.6104, 9.9156], [11.5682, 8.263, 11.5682], [9.9156, 9.9156, 0.0], [11.5682, 11.5682, 1.6526], [9.9156, 9.9156, 3.3052], [11.5682, 11.5682, 4.9578], [9.9156, 9.9156, 6.6104], [11.5682, 11.5682, 8.263], [9.9156, 9.9156, 9.9156], [11.5682, 11.5682, 11.5682]]}, "relaxed_by_dft_angstrom": {"symbols": ["Ta", "Ta", "Ta", "Ta", "Ta", "Ta", "Ta", "Ta", "Ta", "Ta", "Ta", "Ta", "Ta", "Ta", "Ta", "Ta", "Ta", "Ta", "Ta", "Ta", "Ta", "Ta", "Ta", "Ta", "Ta", "Ta", "Ta", "Ta", "Ta", "Ta", "Ta", "Ta", "Ta", "Ta", "Ta", "Ta", "Ta", "Ta", "Ta", "Ta", "Ta", "Ta", "Ta", "Ta", "Ta", "Ta", "Ta", "Ta", "Ta", "Ta", "Ta", "Ta", "Ta", "Ta", "Ta", "Ta", "Ta", "Ta", "Ta", "Ta", "Ta", "Ta", "Ta", "Ta", "Ta", "Ta", "Ta", "Ta", "Ta", "Ta", "Ta", "Ta", "Ta", "Ta", "Ta", "Ta", "Ta", "Ta", "Ta", "Ta", "Ta", "Ta", "Ta", "Ta", "Ta", "Ta", "Ta", "Ta", "Ta", "Ta", "Ta", "Ta", "Ta", "Ta", "Ta", "Ta", "Ta", "Ta", "Ta", "Ta", "Ta", "Ta", "Ta", "Ta", "Ta", "Ta", "Ta", "Ta", "Ta", "Ta", "Ta", "Ta", "Ta", "Ta", "Ta", "Ta", "Ta", "Ta", "Ta", "Ta", "Ta", "Ta", "Ta", "Ta", "Ta", "Ta", "Ta", "Ta"], "cell": [[13.2208, 0.0, 0.0], [0.0, 13.2208, 0.0], [0.0, 0.0, 13.2208]], "positions": [[-0.0, -0.0, -0.0], [1.6526, 1.6526, 1.6526], [-0.0, -0.0, 3.3052], [1.6526, 1.6526, 4.9578], [-0.0, -0.0, 6.6104], [1.6526, 1.6526, 8.263], [-0.0, -0.0, 9.9156], [1.6526, 1.6526, 11.5682], [-0.0, 3.3052, -0.0], [1.6526, 4.9578, 1.6526], [-0.0, 3.3052, 3.3052], [1.6526, 4.9578, 4.9578], [-0.0, 3.3052, 6.6104], [1.6526, 4.9578, 8.263], [-0.0, 3.3052, 9.9156], [1.6526, 4.9578, 11.5682], [-0.0, 6.6104, -0.0], [1.6526, 8.263, 1.6526], [-0.0, 6.6104, 3.3052], [1.6526, 8.263, 4.9578], [-0.0, 6.6104, 6.6104], [1.6526, 8.263, 8.263], [-0.0, 6.6104, 9.9156], [1.6526, 8.263, 11.5682], [-0.0, 9.9156, -0.0], [1.6526, 11.5682, 1.6526], [-0.0, 9.9156, 3.3052], [1.6526, 11.5682, 4.9578], [-0.0, 9.9156, 6.6104], [1.6526, 11.5682, 8.263], [-0.0, 9.9156, 9.9156], [1.6526, 11.5682, 11.5682], [3.3052, -0.0, -0.0], [4.9578, 1.6526, 1.6526], [3.3052, -0.0, 3.3052], [4.9578, 1.6526, 4.9578], [3.3052, -0.0, 6.6104], [4.9578, 1.6526, 8.263], [3.3052, -0.0, 9.9156], [4.9578, 1.6526, 11.5682], [3.3052, 3.3052, -0.0], [4.9578, 4.9578, 1.6526], [3.3052, 3.3052, 3.3052], [4.9578, 4.9578, 4.9578], [3.3052, 3.3052, 6.6104], [4.9578, 4.9578, 8.263], [3.3052, 3.3052, 9.9156], [4.9578, 4.9578, 11.5682], [3.3052, 6.6104, -0.0], [4.9578, 8.263, 1.6526], [3.3052, 6.6104, 3.3052], [4.9578, 8.263, 4.9578], [3.3052, 6.6104, 6.6104], [4.9578, 8.263, 8.263], [3.3052, 6.6104, 9.9156], [4.9578, 8.263, 11.5682], [3.3052, 9.9156, -0.0], [4.9578, 11.5682, 1.6526], [3.3052, 9.9156, 3.3052], [4.9578, 11.5682, 4.9578], [3.3052, 9.9156, 6.6104], [4.9578, 11.5682, 8.263], [3.3052, 9.9156, 9.9156], [4.9578, 11.5682, 11.5682], [6.6104, -0.0, -0.0], [8.263, 1.6526, 1.6526], [6.6104, -0.0, 3.3052], [8.263, 1.6526, 4.9578], [6.6104, -0.0, 6.6104], [8.263, 1.6526, 8.263], [6.6104, -0.0, 9.9156], [8.263, 1.6526, 11.5682], [6.6104, 3.3052, -0.0], [8.263, 4.9578, 1.6526], [6.6104, 3.3052, 3.3052], [8.263, 4.9578, 4.9578], [6.6104, 3.3052, 6.6104], [8.263, 4.9578, 8.263], [6.6104, 3.3052, 9.9156], [8.263, 4.9578, 11.5682], [6.6104, 6.6104, -0.0], [8.263, 8.263, 1.6526], [6.6104, 6.6104, 3.3052], [8.263, 8.263, 4.9578], [6.6104, 6.6104, 6.6104], [8.263, 8.263, 8.263], [6.6104, 6.6104, 9.9156], [8.263, 8.263, 11.5682], [6.6104, 9.9156, -0.0], [8.263, 11.5682, 1.6526], [6.6104, 9.9156, 3.3052], [8.263, 11.5682, 4.9578], [6.6104, 9.9156, 6.6104], [8.263, 11.5682, 8.263], [6.6104, 9.9156, 9.9156], [8.263, 11.5682, 11.5682], [9.9156, -0.0, -0.0], [11.5682, 1.6526, 1.6526], [9.9156, -0.0, 3.3052], [11.5682, 1.6526, 4.9578], [9.9156, -0.0, 6.6104], [11.5682, 1.6526, 8.263], [9.9156, -0.0, 9.9156], [11.5682, 1.6526, 11.5682], [9.9156, 3.3052, -0.0], [11.5682, 4.9578, 1.6526], [9.9156, 3.3052, 3.3052], [11.5682, 4.9578, 4.9578], [9.9156, 3.3052, 6.6104], [11.5682, 4.9578, 8.263], [9.9156, 3.3052, 9.9156], [11.5682, 4.9578, 11.5682], [9.9156, 6.6104, -0.0], [11.5682, 8.263, 1.6526], [9.9156, 6.6104, 3.3052], [11.5682, 8.263, 4.9578], [9.9156, 6.6104, 6.6104], [11.5682, 8.263, 8.263], [9.9156, 6.6104, 9.9156], [11.5682, 8.263, 11.5682], [9.9156, 9.9156, -0.0], [11.5682, 11.5682, 1.6526], [9.9156, 9.9156, 3.3052], [11.5682, 11.5682, 4.9578], [9.9156, 9.9156, 6.6104], [11.5682, 11.5682, 8.263], [9.9156, 9.9156, 9.9156], [11.5682, 11.5682, 11.5682]]}}, {"cell": "grain with one Pd", "site": "in place of one Ta, 14 neighbours at 2.86–3.33 Å and the next at 4.66", "energy_from_the_grain_eV": 0.0, "k_mesh": [4, 4, 4], "energy_eV": -1269914.6458233844, "stress_GPa": [[0.3123, -0.0, -0.0], [-0.0, 0.3123, -0.0], [-0.0, -0.0, 0.3123]], "total_site_moment_bohr_magnetons": 0.0, "start_made_by": "relaxation in the learned potential PET-OMat", "start_angstrom": {"symbols": ["Pd", "Ta", "Ta", "Ta", "Ta", "Ta", "Ta", "Ta", "Ta", "Ta", "Ta", "Ta", "Ta", "Ta", "Ta", "Ta", "Ta", "Ta", "Ta", "Ta", "Ta", "Ta", "Ta", "Ta", "Ta", "Ta", "Ta", "Ta", "Ta", "Ta", "Ta", "Ta", "Ta", "Ta", "Ta", "Ta", "Ta", "Ta", "Ta", "Ta", "Ta", "Ta", "Ta", "Ta", "Ta", "Ta", "Ta", "Ta", "Ta", "Ta", "Ta", "Ta", "Ta", "Ta", "Ta", "Ta", "Ta", "Ta", "Ta", "Ta", "Ta", "Ta", "Ta", "Ta", "Ta", "Ta", "Ta", "Ta", "Ta", "Ta", "Ta", "Ta", "Ta", "Ta", "Ta", "Ta", "Ta", "Ta", "Ta", "Ta", "Ta", "Ta", "Ta", "Ta", "Ta", "Ta", "Ta", "Ta", "Ta", "Ta", "Ta", "Ta", "Ta", "Ta", "Ta", "Ta", "Ta", "Ta", "Ta", "Ta", "Ta", "Ta", "Ta", "Ta", "Ta", "Ta", "Ta", "Ta", "Ta", "Ta", "Ta", "Ta", "Ta", "Ta", "Ta", "Ta", "Ta", "Ta", "Ta", "Ta", "Ta", "Ta", "Ta", "Ta", "Ta", "Ta", "Ta", "Ta"], "cell": [[13.2208, 0.0, 0.0], [0.0, 13.2208, 0.0], [0.0, 0.0, 13.2208]], "positions": [[0.000457, 0.001355, 0.004553], [1.654085, 1.654983, 1.65818], [0.000457, 0.001355, 3.329988], [1.65155, 1.652448, 4.947097], [0.000457, 0.001355, 6.614953], [1.65155, 1.652448, 8.282809], [0.000457, 0.001355, 9.899917], [1.654085, 1.654983, 11.571725], [0.000457, 3.326791, 0.004553], [1.65155, 4.943899, 1.655645], [0.000457, 3.299789, 3.302986], [1.652678, 4.962059, 4.965257], [0.000457, 3.300591, 6.614953], [1.652678, 4.962059, 8.264649], [0.000457, 3.299789, 9.926919], [1.65155, 4.943899, 11.57426], [0.000457, 6.611755, 0.004553], [1.65155, 8.279611, 1.655645], [0.000457, 6.611755, 3.303789], [1.652678, 8.261451, 4.965257], [0.000457, 6.611755, 6.614953], [1.652678, 8.261451, 8.264649], [0.000457, 6.611755, 9.926117], [1.65155, 8.279611, 11.57426], [0.000457, 9.89672, 0.004553], [1.654085, 11.568528, 1.65818], [0.000457, 9.923722, 3.302986], [1.65155, 11.571063, 4.947097], [0.000457, 9.922919, 6.614953], [1.65155, 11.571063, 8.282809], [0.000457, 9.923722, 9.926919], [1.654085, 11.568528, 11.571725], [3.325893, 0.001355, 0.004553], [4.943001, 1.652448, 1.655645], [3.298891, 0.001355, 3.302986], [4.961161, 1.653576, 4.965257], [3.299693, 0.001355, 6.614953], [4.961161, 1.653576, 8.264649], [3.298891, 0.001355, 9.926919], [4.943001, 1.652448, 11.57426], [3.298891, 3.299789, 0.004553], [4.961161, 4.962059, 1.656774], [3.302787, 3.303685, 3.306883], [4.957817, 4.958715, 4.961913], [3.300338, 3.301236, 6.614953], [4.957817, 4.958715, 8.267993], [3.302787, 3.303685, 9.923023], [4.961161, 4.962059, 11.573132], [3.299693, 6.611755, 0.004553], [4.961161, 8.261451, 1.656774], [3.300338, 6.611755, 3.304433], [4.957817, 8.264796, 4.961913], [3.309344, 6.611755, 6.614953], [4.957817, 8.264796, 8.267993], [3.300338, 6.611755, 9.925472], [4.961161, 8.261451, 11.573132], [3.298891, 9.923722, 0.004553], [4.943001, 11.571063, 1.655645], [3.302787, 9.919825, 3.306883], [4.961161, 11.569935, 4.965257], [3.300338, 9.922275, 6.614953], [4.961161, 11.569935, 8.264649], [3.302787, 9.919825, 9.923023], [4.943001, 11.571063, 11.57426], [6.610857, 0.001355, 0.004553], [8.278713, 1.652448, 1.655645], [6.610857, 0.001355, 3.303789], [8.260553, 1.653576, 4.965257], [6.610857, 0.001355, 6.614953], [8.260553, 1.653576, 8.264649], [6.610857, 0.001355, 9.926117], [8.278713, 1.652448, 11.57426], [6.610857, 3.300591, 0.004553], [8.260553, 4.962059, 1.656774], [6.610857, 3.301236, 3.304433], [8.263897, 4.958715, 4.961913], [6.610857, 3.310242, 6.614953], [8.263897, 4.958715, 8.267993], [6.610857, 3.301236, 9.925472], [8.260553, 4.962059, 11.573132], [6.610857, 6.611755, 0.004553], [8.260553, 8.261451, 1.656774], [6.610857, 6.611755, 3.31344], [8.263897, 8.264796, 4.961913], [6.610857, 6.611755, 6.614953], [8.263897, 8.264796, 8.267993], [6.610857, 6.611755, 9.916466], [8.260553, 8.261451, 11.573132], [6.610857, 9.922919, 0.004553], [8.278713, 11.571063, 1.655645], [6.610857, 9.922275, 3.304433], [8.260553, 11.569935, 4.965257], [6.610857, 9.913268, 6.614953], [8.260553, 11.569935, 8.264649], [6.610857, 9.922275, 9.925472], [8.278713, 11.571063, 11.57426], [9.895822, 0.001355, 0.004553], [11.567629, 1.654983, 1.65818], [9.922824, 0.001355, 3.302986], [11.570165, 1.652448, 4.947097], [9.922021, 0.001355, 6.614953], [11.570165, 1.652448, 8.282809], [9.922824, 0.001355, 9.926919], [11.567629, 1.654983, 11.571725], [9.922824, 3.299789, 0.004553], [11.570165, 4.943899, 1.655645], [9.918927, 3.303685, 3.306883], [11.569036, 4.962059, 4.965257], [9.921377, 3.301236, 6.614953], [11.569036, 4.962059, 8.264649], [9.918927, 3.303685, 9.923023], [11.570165, 4.943899, 11.57426], [9.922021, 6.611755, 0.004553], [11.570165, 8.279611, 1.655645], [9.921377, 6.611755, 3.304433], [11.569036, 8.261451, 4.965257], [9.91237, 6.611755, 6.614953], [11.569036, 8.261451, 8.264649], [9.921377, 6.611755, 9.925472], [11.570165, 8.279611, 11.57426], [9.922824, 9.923722, 0.004553], [11.567629, 11.568528, 1.65818], [9.918927, 9.919825, 3.306883], [11.570165, 11.571063, 4.947097], [9.921377, 9.922275, 6.614953], [11.570165, 11.571063, 8.282809], [9.918927, 9.919825, 9.923023], [11.567629, 11.568528, 11.571725]]}, "relaxed_by_dft_angstrom": {"symbols": ["Pd", "Ta", "Ta", "Ta", "Ta", "Ta", "Ta", "Ta", "Ta", "Ta", "Ta", "Ta", "Ta", "Ta", "Ta", "Ta", "Ta", "Ta", "Ta", "Ta", "Ta", "Ta", "Ta", "Ta", "Ta", "Ta", "Ta", "Ta", "Ta", "Ta", "Ta", "Ta", "Ta", "Ta", "Ta", "Ta", "Ta", "Ta", "Ta", "Ta", "Ta", "Ta", "Ta", "Ta", "Ta", "Ta", "Ta", "Ta", "Ta", "Ta", "Ta", "Ta", "Ta", "Ta", "Ta", "Ta", "Ta", "Ta", "Ta", "Ta", "Ta", "Ta", "Ta", "Ta", "Ta", "Ta", "Ta", "Ta", "Ta", "Ta", "Ta", "Ta", "Ta", "Ta", "Ta", "Ta", "Ta", "Ta", "Ta", "Ta", "Ta", "Ta", "Ta", "Ta", "Ta", "Ta", "Ta", "Ta", "Ta", "Ta", "Ta", "Ta", "Ta", "Ta", "Ta", "Ta", "Ta", "Ta", "Ta", "Ta", "Ta", "Ta", "Ta", "Ta", "Ta", "Ta", "Ta", "Ta", "Ta", "Ta", "Ta", "Ta", "Ta", "Ta", "Ta", "Ta", "Ta", "Ta", "Ta", "Ta", "Ta", "Ta", "Ta", "Ta", "Ta", "Ta", "Ta", "Ta"], "cell": [[13.2208, 0.0, 0.0], [0.0, 13.2208, 0.0], [0.0, 0.0, 13.2208]], "positions": [[0.000457, 0.001355, 0.004553], [1.654085, 1.654983, 1.658181], [0.000457, 0.001355, 3.329988], [1.65155, 1.652448, 4.947097], [0.000457, 0.001355, 6.614953], [1.65155, 1.652448, 8.282809], [0.000457, 0.001355, 9.899917], [1.654085, 1.654983, 11.571725], [0.000457, 3.326791, 0.004553], [1.65155, 4.943899, 1.655645], [0.000457, 3.299789, 3.302986], [1.652678, 4.962059, 4.965257], [0.000457, 3.300591, 6.614953], [1.652678, 4.962059, 8.264649], [0.000457, 3.299789, 9.926919], [1.65155, 4.943899, 11.57426], [0.000457, 6.611755, 0.004553], [1.65155, 8.279611, 1.655645], [0.000457, 6.611755, 3.303789], [1.652678, 8.261451, 4.965257], [0.000457, 6.611755, 6.614953], [1.652678, 8.261451, 8.264649], [0.000457, 6.611755, 9.926117], [1.65155, 8.279611, 11.57426], [0.000457, 9.89672, 0.004553], [1.654085, 11.568528, 1.658181], [0.000457, 9.923722, 3.302986], [1.65155, 11.571063, 4.947097], [0.000457, 9.922919, 6.614953], [1.65155, 11.571063, 8.282809], [0.000457, 9.923722, 9.926919], [1.654085, 11.568528, 11.571725], [3.325893, 0.001355, 0.004553], [4.943001, 1.652448, 1.655645], [3.298891, 0.001355, 3.302986], [4.961161, 1.653576, 4.965257], [3.299693, 0.001355, 6.614953], [4.961161, 1.653576, 8.264649], [3.298891, 0.001355, 9.926919], [4.943001, 1.652448, 11.57426], [3.298891, 3.299789, 0.004553], [4.961161, 4.962059, 1.656774], [3.302787, 3.303685, 3.306883], [4.957817, 4.958715, 4.961913], [3.300338, 3.301236, 6.614953], [4.957817, 4.958715, 8.267993], [3.302787, 3.303685, 9.923023], [4.961161, 4.962059, 11.573132], [3.299693, 6.611755, 0.004553], [4.961161, 8.261451, 1.656774], [3.300338, 6.611755, 3.304433], [4.957817, 8.264795, 4.961913], [3.309344, 6.611755, 6.614953], [4.957817, 8.264795, 8.267993], [3.300338, 6.611755, 9.925472], [4.961161, 8.261451, 11.573132], [3.298891, 9.923722, 0.004553], [4.943001, 11.571063, 1.655645], [3.302787, 9.919825, 3.306883], [4.961161, 11.569934, 4.965257], [3.300338, 9.922275, 6.614953], [4.961161, 11.569934, 8.264649], [3.302787, 9.919825, 9.923023], [4.943001, 11.571063, 11.57426], [6.610857, 0.001355, 0.004553], [8.278713, 1.652448, 1.655645], [6.610857, 0.001355, 3.303789], [8.260553, 1.653576, 4.965257], [6.610857, 0.001355, 6.614953], [8.260553, 1.653576, 8.264649], [6.610857, 0.001355, 9.926117], [8.278713, 1.652448, 11.57426], [6.610857, 3.300591, 0.004553], [8.260553, 4.962059, 1.656774], [6.610857, 3.301236, 3.304433], [8.263897, 4.958715, 4.961913], [6.610857, 3.310242, 6.614953], [8.263897, 4.958715, 8.267993], [6.610857, 3.301236, 9.925472], [8.260553, 4.962059, 11.573132], [6.610857, 6.611755, 0.004553], [8.260553, 8.261451, 1.656774], [6.610857, 6.611755, 3.31344], [8.263897, 8.264795, 4.961913], [6.610857, 6.611755, 6.614953], [8.263897, 8.264795, 8.267993], [6.610857, 6.611755, 9.916466], [8.260553, 8.261451, 11.573132], [6.610857, 9.922919, 0.004553], [8.278713, 11.571063, 1.655645], [6.610857, 9.922275, 3.304433], [8.260553, 11.569934, 4.965257], [6.610857, 9.913268, 6.614953], [8.260553, 11.569934, 8.264649], [6.610857, 9.922275, 9.925472], [8.278713, 11.571063, 11.57426], [9.895822, 0.001355, 0.004553], [11.567629, 1.654983, 1.658181], [9.922824, 0.001355, 3.302986], [11.570165, 1.652448, 4.947097], [9.922021, 0.001355, 6.614953], [11.570165, 1.652448, 8.282809], [9.922824, 0.001355, 9.926919], [11.567629, 1.654983, 11.571725], [9.922824, 3.299789, 0.004553], [11.570165, 4.943899, 1.655645], [9.918927, 3.303685, 3.306883], [11.569036, 4.962059, 4.965257], [9.921377, 3.301236, 6.614953], [11.569036, 4.962059, 8.264649], [9.918927, 3.303685, 9.923023], [11.570165, 4.943899, 11.57426], [9.922021, 6.611755, 0.004553], [11.570165, 8.279611, 1.655645], [9.921377, 6.611755, 3.304433], [11.569036, 8.261451, 4.965257], [9.91237, 6.611755, 6.614953], [11.569036, 8.261451, 8.264649], [9.921377, 6.611755, 9.925472], [11.570165, 8.279611, 11.57426], [9.922824, 9.923722, 0.004553], [11.567629, 11.568528, 1.658181], [9.918927, 9.919825, 3.306883], [11.570165, 11.571063, 4.947097], [9.921377, 9.922275, 6.614953], [11.570165, 11.571063, 8.282809], [9.918927, 9.919825, 9.923023], [11.567629, 11.568528, 11.571725]]}}, {"cell": "clean Σ11(332) tilt boundary", "k_mesh": [4, 6, 1], "energy_eV": -795537.3763485311, "stress_GPa": [[-1.1712, 0.0, -0.0], [0.0, -0.2354, -0.0], [-0.0, -0.0, 0.5971]], "total_site_moment_bohr_magnetons": 0.0, "start_made_by": "relaxation in the learned potential PET-OMat", "start_angstrom": {"symbols": ["Ta", "Ta", "Ta", "Ta", "Ta", "Ta", "Ta", "Ta", "Ta", "Ta", "Ta", "Ta", "Ta", "Ta", "Ta", "Ta", "Ta", "Ta", "Ta", "Ta", "Ta", "Ta", "Ta", "Ta", "Ta", "Ta", "Ta", "Ta", "Ta", "Ta", "Ta", "Ta", "Ta", "Ta", "Ta", "Ta", "Ta", "Ta", "Ta", "Ta", "Ta", "Ta", "Ta", "Ta", "Ta", "Ta", "Ta", "Ta", "Ta", "Ta", "Ta", "Ta", "Ta", "Ta", "Ta", "Ta", "Ta", "Ta", "Ta", "Ta", "Ta", "Ta", "Ta", "Ta", "Ta", "Ta", "Ta", "Ta", "Ta", "Ta", "Ta", "Ta", "Ta", "Ta", "Ta", "Ta", "Ta", "Ta", "Ta", "Ta"], "cell": [[9.348517, -0.0, 0.0], [0.0, 5.481054, 0.0], [0.0, 0.0, 28.438871]], "positions": [[5.85317, 3.288017, 21.998238], [8.190299, 1.697845, 22.157247], [5.85317, 0.303761, 23.309575], [8.190299, 4.204985, 23.75922], [5.85317, 2.772866, 24.645534], [8.190299, 1.244891, 25.220324], [5.85317, 5.255271, 26.006333], [8.190299, 3.755041, 26.669525], [5.85317, 2.259734, 27.398179], [8.190299, 0.774273, 28.089296], [1.178911, 4.753083, 0.368578], [3.51604, 3.267622, 1.059695], [1.178911, 1.772315, 1.788349], [3.51604, 0.272085, 2.45154], [1.178911, 4.282465, 3.23755], [3.51604, 2.75449, 3.81234], [1.178911, 1.322371, 4.698653], [3.51604, 5.223596, 5.148298], [1.178911, 3.829511, 6.300626], [3.51604, 2.239339, 6.459635], [5.85317, 0.54749, 20.679071], [3.51604, 4.438372, 20.520062], [5.85317, 3.044288, 19.367734], [3.51604, 1.464458, 18.918089], [5.85317, 0.032339, 18.031776], [3.51604, 3.985418, 17.456985], [5.85317, 2.514744, 16.670976], [3.51604, 1.014514, 16.007784], [5.85317, 5.000261, 15.27913], [3.51604, 3.5148, 14.588013], [5.85317, 2.012556, 13.86986], [3.51604, 0.527095, 13.178743], [5.85317, 4.512842, 12.450089], [3.51604, 3.012612, 11.786898], [5.85317, 1.541938, 11.000888], [3.51604, 5.495017, 10.426098], [5.85317, 4.062898, 9.539785], [3.51604, 2.483068, 9.09014], [5.85317, 1.088984, 7.937812], [3.51604, 4.979866, 7.778803], [1.178911, 3.288017, 21.998238], [3.51604, 1.697845, 22.157247], [1.178911, 0.303761, 23.309575], [3.51604, 4.204985, 23.75922], [1.178911, 2.772866, 24.645534], [3.51604, 1.244891, 25.220324], [1.178911, 5.255271, 26.006333], [3.51604, 3.755041, 26.669525], [1.178911, 2.259734, 27.398179], [3.51604, 0.774273, 28.089296], [5.85317, 4.753083, 0.368578], [8.190299, 3.267622, 1.059695], [5.85317, 1.772315, 1.788349], [8.190299, 0.272085, 2.45154], [5.85317, 4.282465, 3.23755], [8.190299, 2.75449, 3.81234], [5.85317, 1.322371, 4.698653], [8.190299, 5.223596, 5.148298], [5.85317, 3.829511, 6.300626], [8.190299, 2.239339, 6.459635], [1.178911, 0.54749, 20.679071], [8.190299, 4.438372, 20.520062], [1.178911, 3.044288, 19.367734], [8.190299, 1.464458, 18.918089], [1.178911, 0.032339, 18.031776], [8.190299, 3.985418, 17.456985], [1.178911, 2.514744, 16.670976], [8.190299, 1.014514, 16.007784], [1.178911, 5.000261, 15.27913], [8.190299, 3.5148, 14.588013], [1.178911, 2.012556, 13.86986], [8.190299, 0.527095, 13.178743], [1.178911, 4.512842, 12.450089], [8.190299, 3.012612, 11.786898], [1.178911, 1.541938, 11.000888], [8.190299, 5.495017, 10.426098], [1.178911, 4.062898, 9.539785], [8.190299, 2.483068, 9.09014], [1.178911, 1.088984, 7.937812], [8.190299, 4.979866, 7.778803]]}, "relaxed_by_dft_angstrom": {"symbols": ["Ta", "Ta", "Ta", "Ta", "Ta", "Ta", "Ta", "Ta", "Ta", "Ta", "Ta", "Ta", "Ta", "Ta", "Ta", "Ta", "Ta", "Ta", "Ta", "Ta", "Ta", "Ta", "Ta", "Ta", "Ta", "Ta", "Ta", "Ta", "Ta", "Ta", "Ta", "Ta", "Ta", "Ta", "Ta", "Ta", "Ta", "Ta", "Ta", "Ta", "Ta", "Ta", "Ta", "Ta", "Ta", "Ta", "Ta", "Ta", "Ta", "Ta", "Ta", "Ta", "Ta", "Ta", "Ta", "Ta", "Ta", "Ta", "Ta", "Ta", "Ta", "Ta", "Ta", "Ta", "Ta", "Ta", "Ta", "Ta", "Ta", "Ta", "Ta", "Ta", "Ta", "Ta", "Ta", "Ta", "Ta", "Ta", "Ta", "Ta"], "cell": [[9.348517, 0.0, 0.0], [0.0, 5.481054, 0.0], [0.0, 0.0, 28.438871]], "positions": [[5.85317, 3.276907, 22.007312], [8.190299, 1.690925, 22.125969], [5.85317, 0.286751, 23.280063], [8.190299, 4.209502, 23.778379], [5.85317, 2.76092, 24.634595], [8.190299, 1.24872, 25.24678], [5.85317, 5.25203, 25.992654], [8.190299, 3.761861, 26.69059], [5.85317, 2.259478, 27.392755], [8.190299, 0.776285, 28.102519], [1.178911, 4.751072, 0.355355], [3.51604, 3.267878, 1.065118], [1.178911, 1.765496, 1.767283], [3.51604, 0.275326, 2.46522], [1.178911, 4.278636, 3.211094], [3.51604, 2.766436, 3.823278], [1.178911, 1.317854, 4.679494], [3.51604, 5.240605, 5.17781], [1.178911, 3.836431, 6.331905], [3.51604, 2.250449, 6.450561], [5.85317, 0.53638, 20.669997], [3.51604, 4.431452, 20.55134], [5.85317, 3.027278, 19.397246], [3.51604, 1.468975, 18.89893], [5.85317, 0.020393, 18.042714], [3.51604, 3.989247, 17.430529], [5.85317, 2.511503, 16.684655], [3.51604, 1.021334, 15.986719], [5.85317, 5.000005, 15.284554], [3.51604, 3.516812, 14.57479], [5.85317, 2.010545, 13.883083], [3.51604, 0.527351, 13.17332], [5.85317, 4.506023, 12.471155], [3.51604, 3.015853, 11.773218], [5.85317, 1.538109, 11.027344], [3.51604, 5.506963, 10.41516], [5.85317, 4.058381, 9.558944], [3.51604, 2.500078, 9.060628], [5.85317, 1.095904, 7.906533], [3.51604, 4.990976, 7.787877], [1.178911, 3.276907, 22.007312], [3.51604, 1.690925, 22.125969], [1.178911, 0.286751, 23.280063], [3.51604, 4.209502, 23.778379], [1.178911, 2.76092, 24.634595], [3.51604, 1.24872, 25.24678], [1.178911, 5.25203, 25.992654], [3.51604, 3.761861, 26.69059], [1.178911, 2.259478, 27.392755], [3.51604, 0.776285, 28.102519], [5.85317, 4.751072, 0.355355], [8.190299, 3.267878, 1.065118], [5.85317, 1.765496, 1.767283], [8.190299, 0.275326, 2.46522], [5.85317, 4.278636, 3.211094], [8.190299, 2.766436, 3.823278], [5.85317, 1.317854, 4.679494], [8.190299, 5.240605, 5.17781], [5.85317, 3.836431, 6.331905], [8.190299, 2.250449, 6.450561], [1.178911, 0.53638, 20.669997], [8.190299, 4.431452, 20.55134], [1.178911, 3.027278, 19.397246], [8.190299, 1.468975, 18.89893], [1.178911, 0.020393, 18.042714], [8.190299, 3.989247, 17.430529], [1.178911, 2.511503, 16.684655], [8.190299, 1.021334, 15.986719], [1.178911, 5.000005, 15.284554], [8.190299, 3.516812, 14.57479], [1.178911, 2.010545, 13.883083], [8.190299, 0.527351, 13.17332], [1.178911, 4.506023, 12.471155], [8.190299, 3.015853, 11.773218], [1.178911, 1.538109, 11.027344], [8.190299, 5.506963, 10.41516], [1.178911, 4.058381, 9.558944], [8.190299, 2.500078, 9.060628], [1.178911, 1.095904, 7.906533], [8.190299, 4.990976, 7.787877]]}}, {"cell": "Σ11(332) tilt boundary with one Pd", "site": "in place of one Ta, 0.4 Å from site 3, 12 neighbours at 2.64–3.26 Å and the next at 4.36", "energy_from_the_grain_eV": -0.267, "k_mesh": [4, 6, 1], "energy_eV": -792579.8139099125, "stress_GPa": [[-0.6201, -0.0, -0.0], [-0.0, 0.4703, -0.1209], [-0.0, -0.1209, 1.2418]], "total_site_moment_bohr_magnetons": 0.0, "start_made_by": "relaxation in the learned potential PET-OMat", "start_angstrom": {"symbols": ["Ta", "Ta", "Ta", "Ta", "Ta", "Ta", "Ta", "Ta", "Ta", "Ta", "Ta", "Ta", "Ta", "Ta", "Ta", "Ta", "Ta", "Ta", "Ta", "Ta", "Ta", "Ta", "Ta", "Ta", "Ta", "Ta", "Ta", "Ta", "Ta", "Ta", "Ta", "Ta", "Ta", "Ta", "Ta", "Ta", "Ta", "Ta", "Ta", "Ta", "Ta", "Ta", "Ta", "Ta", "Ta", "Ta", "Ta", "Ta", "Ta", "Ta", "Ta", "Ta", "Ta", "Ta", "Ta", "Ta", "Ta", "Pd", "Ta", "Ta", "Ta", "Ta", "Ta", "Ta", "Ta", "Ta", "Ta", "Ta", "Ta", "Ta", "Ta", "Ta", "Ta", "Ta", "Ta", "Ta", "Ta", "Ta", "Ta", "Ta"], "cell": [[9.348517, 0.0, 0.0], [0.0, 5.481054, 0.0], [0.0, 0.0, 28.438871]], "positions": [[5.856568, 2.982963, 21.884121], [8.193998, 1.414514, 22.331514], [5.855895, -0.035799, 23.192766], [8.193998, 3.946819, 23.838995], [5.857205, 2.452116, 24.578417], [8.193998, 0.970922, 25.290522], [5.856049, 4.944497, 25.977995], [8.193998, 3.467793, 26.701589], [5.852079, 1.963198, 27.395826], [8.193998, 0.470922, 28.095958], [1.174365, 4.461548, 0.383201], [3.51974, 2.954026, 1.046972], [1.167847, 1.47251, 1.834643], [3.51974, -0.047578, 2.414984], [1.190109, 3.989686, 3.286665], [3.51974, 2.450283, 3.746245], [1.12487, 1.049693, 4.925669], [3.51974, 5.019234, 5.055722], [1.192586, 3.88109, 6.60913], [3.51974, 2.305071, 6.335222], [5.856707, 0.502897, 20.553282], [3.51974, 4.39366, 20.827088], [5.856821, 3.308265, 19.268333], [3.51974, 1.736076, 19.129569], [5.857309, 0.350695, 17.939298], [3.51974, 4.257714, 17.485728], [5.857435, 2.82609, 16.608971], [3.51974, 1.298105, 16.019415], [5.857505, 5.309171, 15.242982], [3.51974, 3.806888, 14.571073], [5.859756, 2.312343, 13.862265], [3.51974, 0.828288, 13.154577], [5.859357, 4.800672, 12.459384], [3.51974, 3.325783, 11.734429], [5.858357, 1.826229, 11.051065], [3.51974, 5.822461, 10.342827], [5.872421, 4.336515, 9.595071], [3.51974, 2.834041, 8.963434], [5.87725, 1.373076, 8.086608], [3.51974, 5.28729, 7.655813], [1.182911, 2.982963, 21.884121], [3.51974, 1.414751, 22.33175], [1.183584, -0.035799, 23.192766], [3.51974, 3.946014, 23.8412], [1.182275, 2.452116, 24.578417], [3.51974, 0.970859, 25.292683], [1.183431, 4.944497, 25.977995], [3.51974, 3.467728, 26.708889], [1.187401, 1.963198, 27.395826], [3.51974, 0.470969, 28.107691], [5.865115, 4.461548, 0.383201], [8.193998, 2.952967, 1.053384], [5.871632, 1.47251, 1.834643], [8.193998, -0.047613, 2.392055], [5.849371, 3.989686, 3.286665], [8.193998, 2.420384, 3.707086], [5.914609, 1.049693, 4.925669], [8.193998, 4.908112, 5.012956], [5.846893, 3.88109, 6.60913], [8.193998, 2.324747, 6.306458], [1.182772, 0.502897, 20.553282], [8.193998, 4.393957, 20.825651], [1.182659, 3.308265, 19.268333], [8.193998, 1.736593, 19.129708], [1.18217, 0.350695, 17.939298], [8.193998, 4.258506, 17.485223], [1.182045, 2.82609, 16.608971], [8.193998, 1.299352, 16.01712], [1.181975, 5.309171, 15.242982], [8.193998, 3.809666, 14.56892], [1.179724, 2.312343, 13.862265], [8.193998, 0.830576, 13.147463], [1.180123, 4.800672, 12.459384], [8.193998, 3.330885, 11.72523], [1.181123, 1.826229, 11.051065], [8.193998, 5.828304, 10.322809], [1.167059, 4.336515, 9.595071], [8.193998, 2.846589, 8.915054], [1.162229, 1.373076, 8.086608], [8.193998, 5.317756, 7.602381]]}, "relaxed_by_dft_angstrom": {"symbols": ["Ta", "Ta", "Ta", "Ta", "Ta", "Ta", "Ta", "Ta", "Ta", "Ta", "Ta", "Ta", "Ta", "Ta", "Ta", "Ta", "Ta", "Ta", "Ta", "Ta", "Ta", "Ta", "Ta", "Ta", "Ta", "Ta", "Ta", "Ta", "Ta", "Ta", "Ta", "Ta", "Ta", "Ta", "Ta", "Ta", "Ta", "Ta", "Ta", "Ta", "Ta", "Ta", "Ta", "Ta", "Ta", "Ta", "Ta", "Ta", "Ta", "Ta", "Ta", "Ta", "Ta", "Ta", "Ta", "Ta", "Ta", "Pd", "Ta", "Ta", "Ta", "Ta", "Ta", "Ta", "Ta", "Ta", "Ta", "Ta", "Ta", "Ta", "Ta", "Ta", "Ta", "Ta", "Ta", "Ta", "Ta", "Ta", "Ta", "Ta"], "cell": [[9.348517, 0.0, 0.0], [0.0, 5.481054, 0.0], [0.0, 0.0, 28.438871]], "positions": [[5.853923, 2.996918, 21.858628], [8.193998, 1.43792, 22.376359], [5.854244, -0.014573, 23.21657], [8.193998, 3.957402, 23.838742], [5.856144, 2.472763, 24.582896], [8.193998, 0.985439, 25.281623], [5.852186, 4.963007, 25.990252], [8.193998, 3.475313, 26.680337], [5.85386, 1.973396, 27.39274], [8.193998, 0.478168, 28.083927], [1.177625, 4.467659, 0.386208], [3.51974, 2.966004, 1.070837], [1.17028, 1.475546, 1.842036], [3.51974, -0.038602, 2.435423], [1.18077, 3.983589, 3.314039], [3.51974, 2.476114, 3.763774], [1.109689, 1.076471, 4.935201], [3.51974, 5.082032, 5.053781], [1.17056, 3.876025, 6.548052], [3.51974, 2.334364, 6.362363], [5.85635, 0.520425, 20.578687], [3.51974, 4.411372, 20.750726], [5.857017, 3.297132, 19.244584], [3.51974, 1.709691, 19.15359], [5.85873, 0.319556, 17.963832], [3.51974, 4.238102, 17.484265], [5.856533, 2.797813, 16.613509], [3.51974, 1.284667, 16.006541], [5.856963, 5.293485, 15.25407], [3.51974, 3.806552, 14.560671], [5.860272, 2.307903, 13.853812], [3.51974, 0.82828, 13.146547], [5.860285, 4.807671, 12.446672], [3.51974, 3.321237, 11.736867], [5.862947, 1.822993, 11.035608], [3.51974, 5.80731, 10.349564], [5.868492, 4.328737, 9.58663], [3.51974, 2.804897, 8.987531], [5.87355, 1.347576, 8.11216], [3.51974, 5.271173, 7.651933], [1.185556, 2.996918, 21.858628], [3.51974, 1.440693, 22.381555], [1.185236, -0.014573, 23.21657], [3.51974, 3.958444, 23.851], [1.183336, 2.472763, 24.582896], [3.51974, 0.98767, 25.29235], [1.187294, 4.963007, 25.990252], [3.51974, 3.477991, 26.713331], [1.18562, 1.973396, 27.39274], [3.51974, 0.483498, 28.11892], [5.861854, 4.467659, 0.386208], [8.193998, 2.960488, 1.051492], [5.8692, 1.475546, 1.842036], [8.193998, -0.046882, 2.377449], [5.858709, 3.983589, 3.314039], [8.193998, 2.39813, 3.68958], [5.92979, 1.076471, 4.935201], [8.193998, 4.879178, 4.970069], [5.86892, 3.876025, 6.548052], [8.193998, 2.289829, 6.317742], [1.183129, 0.520425, 20.578687], [8.193998, 4.413302, 20.742941], [1.182463, 3.297132, 19.244584], [8.193998, 1.708405, 19.149912], [1.18075, 0.319556, 17.963832], [8.193998, 4.236988, 17.485221], [1.182947, 2.797813, 16.613509], [8.193998, 1.28088, 16.006472], [1.182517, 5.293485, 15.25407], [8.193998, 3.80812, 14.561689], [1.179208, 2.307903, 13.853812], [8.193998, 0.832739, 13.141172], [1.179195, 4.807671, 12.446672], [8.193998, 3.32622, 11.732879], [1.176532, 1.822993, 11.035608], [8.193998, 5.81033, 10.323945], [1.170988, 4.328737, 9.58663], [8.193998, 2.82913, 8.930472], [1.16593, 1.347576, 8.11216], [8.193998, 5.297552, 7.580807]]}}, {"cell": "Σ11(332) tilt boundary with one Pd", "site": "in place of one Ta, 0.4 Å from site 2, 14 neighbours at 2.78–3.61 Å and the next at 4.24", "energy_from_the_grain_eV": 0.307, "k_mesh": [4, 6, 1], "energy_eV": -792579.2474215953, "stress_GPa": [[-0.6673, -0.0, -0.0], [-0.0, 0.2486, 0.2038], [-0.0, 0.2038, 0.6952]], "total_site_moment_bohr_magnetons": 0.0, "start_made_by": "relaxation in the learned potential PET-OMat", "start_angstrom": {"symbols": ["Ta", "Ta", "Ta", "Ta", "Ta", "Ta", "Ta", "Ta", "Ta", "Ta", "Ta", "Ta", "Ta", "Ta", "Ta", "Ta", "Ta", "Ta", "Ta", "Ta", "Ta", "Ta", "Ta", "Ta", "Ta", "Ta", "Ta", "Ta", "Ta", "Ta", "Ta", "Ta", "Ta", "Ta", "Ta", "Ta", "Ta", "Ta", "Ta", "Ta", "Ta", "Pd", "Ta", "Ta", "Ta", "Ta", "Ta", "Ta", "Ta", "Ta", "Ta", "Ta", "Ta", "Ta", "Ta", "Ta", "Ta", "Ta", "Ta", "Ta", "Ta", "Ta", "Ta", "Ta", "Ta", "Ta", "Ta", "Ta", "Ta", "Ta", "Ta", "Ta", "Ta", "Ta", "Ta", "Ta", "Ta", "Ta", "Ta", "Ta"], "cell": [[9.348517, 0.0, 0.0], [0.0, 5.481054, 0.0], [0.0, 0.0, 28.438871]], "positions": [[5.751798, 3.267784, 22.001631], [8.193998, 1.743068, 22.037269], [5.924229, 0.247321, 23.274446], [8.193998, 4.16681, 23.788912], [5.866023, 2.748683, 24.626703], [8.193998, 1.227275, 25.224951], [5.851985, 5.232614, 25.973232], [8.193998, 3.740656, 26.700781], [5.857648, 2.23858, 27.383366], [8.193998, 0.757377, 28.096694], [1.175844, 4.734853, 0.35323], [3.51974, 3.258508, 1.06486], [1.1822, 1.755156, 1.764141], [3.51974, 0.264495, 2.464704], [1.182265, 4.270695, 3.212453], [3.51974, 2.75775, 3.821231], [1.181989, 1.312497, 4.681555], [3.51974, 5.234786, 5.17585], [1.182359, 3.83365, 6.33845], [3.51974, 2.248885, 6.450169], [5.711405, 0.57528, 20.67066], [3.51974, 4.290746, 20.367601], [5.942269, 3.078221, 19.40533], [3.51974, 1.543713, 18.894641], [5.849232, 0.052624, 18.060221], [3.51974, 4.015176, 17.385749], [5.85956, 2.527028, 16.683963], [3.51974, 1.044427, 15.980309], [5.865588, 5.018438, 15.289257], [3.51974, 3.537154, 14.571498], [5.860145, 2.024779, 13.887739], [3.51974, 0.542652, 13.173081], [5.858482, 4.517939, 12.475042], [3.51974, 3.028921, 11.773038], [5.858141, 1.547665, 11.032293], [3.51974, 5.51899, 10.414898], [5.857225, 4.066899, 9.563475], [3.51974, 2.510078, 9.059732], [5.856955, 1.102973, 7.914243], [3.51974, 4.998426, 7.787038], [1.287682, 3.267784, 22.001631], [3.51974, 1.608891, 22.480555], [1.11525, 0.247321, 23.274446], [3.51974, 4.223278, 23.8108], [1.173457, 2.748683, 24.626703], [3.51974, 1.243784, 25.306511], [1.187494, 5.232614, 25.973232], [3.51974, 3.752508, 26.692192], [1.181832, 2.23858, 27.383366], [3.51974, 0.764512, 28.110073], [5.863635, 4.734853, 0.35323], [8.193998, 3.251999, 1.06035], [5.857279, 1.755156, 1.764141], [8.193998, 0.263566, 2.460621], [5.857214, 4.270695, 3.212453], [8.193998, 2.756582, 3.820532], [5.85749, 1.312497, 4.681555], [8.193998, 5.233951, 5.174366], [5.85712, 3.83365, 6.33845], [8.193998, 2.248052, 6.450344], [1.328074, 0.57528, 20.67066], [8.193998, 4.540929, 20.749087], [1.09721, 3.078221, 19.40533], [8.193998, 1.450647, 18.927211], [1.190247, 0.052624, 18.060221], [8.193998, 4.007095, 17.45205], [1.179919, 2.527028, 16.683963], [8.193998, 1.035251, 15.997479], [1.173891, 5.018438, 15.289257], [8.193998, 3.528722, 14.583162], [1.179334, 2.024779, 13.887739], [8.193998, 0.538766, 13.178254], [1.180997, 4.517939, 12.475042], [8.193998, 3.027716, 11.77545], [1.181338, 1.547665, 11.032293], [8.193998, 5.517282, 10.414856], [1.182254, 4.066899, 9.563475], [8.193998, 2.509468, 9.060545], [1.182524, 1.102973, 7.914243], [8.193998, 4.998089, 7.786392]]}, "relaxed_by_dft_angstrom": {"symbols": ["Ta", "Ta", "Ta", "Ta", "Ta", "Ta", "Ta", "Ta", "Ta", "Ta", "Ta", "Ta", "Ta", "Ta", "Ta", "Ta", "Ta", "Ta", "Ta", "Ta", "Ta", "Ta", "Ta", "Ta", "Ta", "Ta", "Ta", "Ta", "Ta", "Ta", "Ta", "Ta", "Ta", "Ta", "Ta", "Ta", "Ta", "Ta", "Ta", "Ta", "Ta", "Pd", "Ta", "Ta", "Ta", "Ta", "Ta", "Ta", "Ta", "Ta", "Ta", "Ta", "Ta", "Ta", "Ta", "Ta", "Ta", "Ta", "Ta", "Ta", "Ta", "Ta", "Ta", "Ta", "Ta", "Ta", "Ta", "Ta", "Ta", "Ta", "Ta", "Ta", "Ta", "Ta", "Ta", "Ta", "Ta", "Ta", "Ta", "Ta"], "cell": [[9.348517, 0.0, 0.0], [0.0, 5.481054, 0.0], [0.0, 0.0, 28.438871]], "positions": [[5.762493, 3.245949, 21.983221], [8.193998, 1.712158, 22.072978], [5.924859, 0.229286, 23.292544], [8.193998, 4.139939, 23.796889], [5.883786, 2.733112, 24.619067], [8.193998, 1.223714, 25.21079], [5.848029, 5.224657, 25.98179], [8.193998, 3.743719, 26.69844], [5.857557, 2.236547, 27.385066], [8.193998, 0.76345, 28.099265], [1.177441, 4.737191, 0.355342], [3.51974, 3.255224, 1.067995], [1.182085, 1.754343, 1.767468], [3.51974, 0.267463, 2.465109], [1.184147, 4.271306, 3.212179], [3.51974, 2.759683, 3.82417], [1.182565, 1.312908, 4.67862], [3.51974, 5.233978, 5.1784], [1.182544, 3.834544, 6.334618], [3.51974, 2.249602, 6.449594], [5.725835, 0.555562, 20.68928], [3.51974, 4.279887, 20.371928], [5.942784, 3.085481, 19.38453], [3.51974, 1.544649, 18.927359], [5.851228, 0.069732, 18.05869], [3.51974, 4.021403, 17.417161], [5.863332, 2.540865, 16.673881], [3.51974, 1.057287, 16.003172], [5.861228, 5.027787, 15.289945], [3.51974, 3.545837, 14.57775], [5.856141, 2.035388, 13.88233], [3.51974, 0.549752, 13.177481], [5.856497, 4.528064, 12.472965], [3.51974, 3.03776, 11.774004], [5.856482, 1.554878, 11.031335], [3.51974, 5.52416, 10.416138], [5.857048, 4.071379, 9.563178], [3.51974, 2.510533, 9.059282], [5.857471, 1.102284, 7.912959], [3.51974, 4.998678, 7.788418], [1.276987, 3.245949, 21.983221], [3.51974, 1.618156, 22.540055], [1.11462, 0.229286, 23.292544], [3.51974, 4.200102, 23.814825], [1.155693, 2.733112, 24.619067], [3.51974, 1.227071, 25.290822], [1.19145, 5.224657, 25.98179], [3.51974, 3.742051, 26.684382], [1.181923, 2.236547, 27.385066], [3.51974, 0.762089, 28.109123], [5.862039, 4.737191, 0.355342], [8.193998, 3.257922, 1.063918], [5.857394, 1.754343, 1.767468], [8.193998, 0.265671, 2.462059], [5.855332, 4.271306, 3.212179], [8.193998, 2.759093, 3.819649], [5.856915, 1.312908, 4.67862], [8.193998, 5.237493, 5.173712], [5.856936, 3.834544, 6.334618], [8.193998, 2.247627, 6.446637], [1.313644, 0.555562, 20.68928], [8.193998, 4.519788, 20.657456], [1.096695, 3.085481, 19.38453], [8.193998, 1.455049, 18.92187], [1.188251, 0.069732, 18.05869], [8.193998, 4.031647, 17.434327], [1.176147, 2.540865, 16.673881], [8.193998, 1.047824, 15.994354], [1.178251, 5.027787, 15.289945], [8.193998, 3.534754, 14.574582], [1.183338, 2.035388, 13.88233], [8.193998, 0.548932, 13.175853], [1.182983, 4.528064, 12.472965], [8.193998, 3.034137, 11.772881], [1.182997, 1.554878, 11.031335], [8.193998, 5.521971, 10.414192], [1.182431, 4.071379, 9.563178], [8.193998, 2.511171, 9.057637], [1.182009, 1.102284, 7.912959], [8.193998, 4.994387, 7.784017]]}}, {"cell": "clean Σ5(310) tilt boundary", "k_mesh": [3, 3, 2], "energy_eV": -1073966.1591123475, "stress_GPa": [[4.445, -0.6152, -0.0], [-0.6152, 2.4712, -0.0], [-0.0, -0.0, -0.3537]], "total_site_moment_bohr_magnetons": 0.0, "start_made_by": "relaxation in the learned potential PET-OMat", "start_angstrom": {"symbols": ["Ta", "Ta", "Ta", "Ta", "Ta", "Ta", "Ta", "Ta", "Ta", "Ta", "Ta", "Ta", "Ta", "Ta", "Ta", "Ta", "Ta", "Ta", "Ta", "Ta", "Ta", "Ta", "Ta", "Ta", "Ta", "Ta", "Ta", "Ta", "Ta", "Ta", "Ta", "Ta", "Ta", "Ta", "Ta", "Ta", "Ta", "Ta", "Ta", "Ta", "Ta", "Ta", "Ta", "Ta", "Ta", "Ta", "Ta", "Ta", "Ta", "Ta", "Ta", "Ta", "Ta", "Ta", "Ta", "Ta", "Ta", "Ta", "Ta", "Ta", "Ta", "Ta", "Ta", "Ta", "Ta", "Ta", "Ta", "Ta", "Ta", "Ta", "Ta", "Ta", "Ta", "Ta", "Ta", "Ta", "Ta", "Ta", "Ta", "Ta", "Ta", "Ta", "Ta", "Ta", "Ta", "Ta", "Ta", "Ta", "Ta", "Ta", "Ta", "Ta", "Ta", "Ta", "Ta", "Ta", "Ta", "Ta", "Ta", "Ta", "Ta", "Ta", "Ta", "Ta", "Ta", "Ta", "Ta", "Ta"], "cell": [[9.9156, 0.0, 0.0], [0.0, 10.45196, 0.0], [0.0, 0.0, 19.384134]], "positions": [[1.905677, 3.169323, 15.113275], [3.270764, 1.072866, 16.340495], [3.306898, 4.195458, 17.277204], [1.675744, 2.128927, 18.342843], [9.922451, 0.007897, 19.390489], [3.295758, 3.112848, 1.054], [1.664604, 1.046316, 2.11964], [1.700738, 4.168909, 3.056348], [3.065825, 2.072451, 4.283569], [1.079377, 0.556333, 13.975636], [4.097064, 3.685856, 12.748415], [2.480598, 1.582468, 11.811707], [2.502044, 4.741917, 10.746067], [0.833151, 2.620887, 9.698422], [2.469458, 0.499858, 8.650776], [2.490904, 3.659306, 7.585136], [0.874438, 1.555919, 6.648428], [3.892125, 4.685441, 5.421208], [3.558277, 8.395303, 15.113275], [4.923364, 6.298846, 16.340495], [4.959498, 9.421438, 17.277204], [3.328344, 7.354907, 18.342843], [1.659451, 5.233877, 19.390489], [4.948358, 8.338828, 1.054], [3.317204, 6.272296, 2.11964], [3.353338, 9.394889, 3.056348], [4.718425, 7.298431, 4.283569], [2.731977, 5.782313, 13.975636], [5.749664, 8.911836, 12.748415], [4.133198, 6.808448, 11.811707], [4.154644, 9.967897, 10.746067], [2.485751, 7.846867, 9.698422], [4.122058, 5.725838, 8.650776], [4.143504, 8.885286, 7.585136], [2.527038, 6.781899, 6.648428], [5.544725, 9.911421, 5.421208], [5.210877, 3.169323, 15.113275], [6.575964, 1.072866, 16.340495], [6.612098, 4.195458, 17.277204], [4.980944, 2.128927, 18.342843], [3.312051, 0.007897, 19.390489], [6.600958, 3.112848, 1.054], [4.969804, 1.046316, 2.11964], [5.005938, 4.168909, 3.056348], [6.371025, 2.072451, 4.283569], [4.384577, 0.556333, 13.975636], [7.402264, 3.685856, 12.748415], [5.785798, 1.582468, 11.811707], [5.807244, 4.741917, 10.746067], [4.138351, 2.620887, 9.698422], [5.774658, 0.499858, 8.650776], [5.796104, 3.659306, 7.585136], [4.179638, 1.555919, 6.648428], [7.197325, 4.685441, 5.421208], [6.863477, 8.395303, 15.113275], [8.228564, 6.298846, 16.340495], [8.264698, 9.421438, 17.277204], [6.633544, 7.354907, 18.342843], [4.964651, 5.233877, 19.390489], [8.253558, 8.338828, 1.054], [6.622404, 6.272296, 2.11964], [6.658538, 9.394889, 3.056348], [8.023625, 7.298431, 4.283569], [6.037177, 5.782313, 13.975636], [9.054864, 8.911836, 12.748415], [7.438398, 6.808448, 11.811707], [7.459844, 9.967897, 10.746067], [5.790951, 7.846867, 9.698422], [7.427258, 5.725838, 8.650776], [7.448704, 8.885286, 7.585136], [5.832238, 6.781899, 6.648428], [8.849925, 9.911421, 5.421208], [8.516077, 3.169323, 15.113275], [9.881164, 1.072866, 16.340495], [9.917298, 4.195458, 17.277204], [8.286144, 2.128927, 18.342843], [6.617251, 0.007897, 19.390489], [9.906158, 3.112848, 1.054], [8.275004, 1.046316, 2.11964], [8.311138, 4.168909, 3.056348], [9.676225, 2.072451, 4.283569], [7.689777, 0.556333, 13.975636], [0.791864, 3.685856, 12.748415], [9.090998, 1.582468, 11.811707], [9.112444, 4.741917, 10.746067], [7.443551, 2.620887, 9.698422], [9.079858, 0.499858, 8.650776], [9.101304, 3.659306, 7.585136], [7.484838, 1.555919, 6.648428], [0.586925, 4.685441, 5.421208], [0.253077, 8.395303, 15.113275], [1.618164, 6.298846, 16.340495], [1.654298, 9.421438, 17.277204], [0.023144, 7.354907, 18.342843], [8.269851, 5.233877, 19.390489], [1.643158, 8.338828, 1.054], [9.927604, 6.272296, 2.11964], [0.048138, 9.394889, 3.056348], [1.413225, 7.298431, 4.283569], [9.342377, 5.782313, 13.975636], [2.444464, 8.911836, 12.748415], [0.827998, 6.808448, 11.811707], [0.849444, 9.967897, 10.746067], [9.096151, 7.846867, 9.698422], [0.816858, 5.725838, 8.650776], [0.838304, 8.885286, 7.585136], [9.137438, 6.781899, 6.648428], [2.239525, 9.911421, 5.421208]]}, "relaxed_by_dft_angstrom": {"symbols": ["Ta", "Ta", "Ta", "Ta", "Ta", "Ta", "Ta", "Ta", "Ta", "Ta", "Ta", "Ta", "Ta", "Ta", "Ta", "Ta", "Ta", "Ta", "Ta", "Ta", "Ta", "Ta", "Ta", "Ta", "Ta", "Ta", "Ta", "Ta", "Ta", "Ta", "Ta", "Ta", "Ta", "Ta", "Ta", "Ta", "Ta", "Ta", "Ta", "Ta", "Ta", "Ta", "Ta", "Ta", "Ta", "Ta", "Ta", "Ta", "Ta", "Ta", "Ta", "Ta", "Ta", "Ta", "Ta", "Ta", "Ta", "Ta", "Ta", "Ta", "Ta", "Ta", "Ta", "Ta", "Ta", "Ta", "Ta", "Ta", "Ta", "Ta", "Ta", "Ta", "Ta", "Ta", "Ta", "Ta", "Ta", "Ta", "Ta", "Ta", "Ta", "Ta", "Ta", "Ta", "Ta", "Ta", "Ta", "Ta", "Ta", "Ta", "Ta", "Ta", "Ta", "Ta", "Ta", "Ta", "Ta", "Ta", "Ta", "Ta", "Ta", "Ta", "Ta", "Ta", "Ta", "Ta", "Ta", "Ta"], "cell": [[9.9156, 0.0, 0.0], [0.0, 10.45196, 0.0], [0.0, 0.0, 19.384134]], "positions": [[1.894236, 3.07881, 15.076923], [3.283706, 1.064273, 16.367725], [3.313852, 4.16955, 17.258926], [1.668382, 2.124021, 18.364263], [9.922451, 0.007897, 19.390489], [3.30312, 3.117753, 1.03258], [1.65765, 1.072225, 2.137918], [1.687796, 4.177501, 3.029118], [3.077266, 2.162964, 4.31992], [1.067936, 0.46582, 14.011987], [4.110006, 3.677263, 12.721185], [2.487552, 1.55656, 11.829985], [2.494682, 4.737011, 10.724647], [0.833151, 2.620887, 9.698422], [2.47682, 0.504763, 8.672196], [2.48395, 3.685215, 7.566859], [0.861496, 1.564511, 6.675658], [3.903566, 4.775954, 5.384856], [3.546836, 8.30479, 15.076923], [4.936306, 6.290253, 16.367725], [4.966452, 9.39553, 17.258926], [3.320982, 7.350001, 18.364263], [1.659451, 5.233877, 19.390489], [4.95572, 8.343733, 1.03258], [3.31025, 6.298205, 2.137918], [3.340396, 9.403481, 3.029118], [4.729866, 7.388944, 4.31992], [2.720536, 5.6918, 14.011987], [5.762606, 8.903243, 12.721185], [4.140152, 6.78254, 11.829985], [4.147282, 9.962991, 10.724647], [2.485751, 7.846867, 9.698422], [4.12942, 5.730743, 8.672196], [4.13655, 8.911195, 7.566859], [2.514096, 6.790491, 6.675658], [5.556166, 10.001934, 5.384856], [5.199436, 3.07881, 15.076923], [6.588906, 1.064273, 16.367725], [6.619052, 4.16955, 17.258926], [4.973582, 2.124021, 18.364263], [3.312051, 0.007897, 19.390489], [6.60832, 3.117753, 1.03258], [4.96285, 1.072225, 2.137918], [4.992996, 4.177501, 3.029118], [6.382466, 2.162964, 4.31992], [4.373136, 0.46582, 14.011987], [7.415206, 3.677263, 12.721185], [5.792752, 1.55656, 11.829985], [5.799882, 4.737011, 10.724647], [4.138351, 2.620887, 9.698422], [5.78202, 0.504763, 8.672196], [5.78915, 3.685215, 7.566859], [4.166696, 1.564511, 6.675658], [7.208766, 4.775954, 5.384856], [6.852036, 8.30479, 15.076923], [8.241506, 6.290253, 16.367725], [8.271652, 9.39553, 17.258926], [6.626182, 7.350001, 18.364263], [4.964651, 5.233877, 19.390489], [8.26092, 8.343733, 1.03258], [6.61545, 6.298205, 2.137918], [6.645596, 9.403481, 3.029118], [8.035066, 7.388944, 4.31992], [6.025736, 5.6918, 14.011987], [9.067806, 8.903243, 12.721185], [7.445352, 6.78254, 11.829985], [7.452482, 9.962991, 10.724647], [5.790951, 7.846867, 9.698422], [7.43462, 5.730743, 8.672196], [7.44175, 8.911195, 7.566859], [5.819296, 6.790491, 6.675658], [8.861366, 10.001934, 5.384856], [8.504636, 3.07881, 15.076923], [9.894106, 1.064273, 16.367725], [9.924252, 4.16955, 17.258926], [8.278782, 2.124021, 18.364263], [6.617251, 0.007897, 19.390489], [9.91352, 3.117753, 1.03258], [8.26805, 1.072225, 2.137918], [8.298196, 4.177501, 3.029118], [9.687666, 2.162964, 4.31992], [7.678336, 0.46582, 14.011987], [0.804806, 3.677263, 12.721185], [9.097952, 1.55656, 11.829985], [9.105082, 4.737011, 10.724647], [7.443551, 2.620887, 9.698422], [9.08722, 0.504763, 8.672196], [9.09435, 3.685215, 7.566859], [7.471896, 1.564511, 6.675658], [0.598366, 4.775954, 5.384856], [0.241636, 8.30479, 15.076923], [1.631106, 6.290253, 16.367725], [1.661252, 9.39553, 17.258926], [0.015782, 7.350001, 18.364263], [8.269851, 5.233877, 19.390489], [1.65052, 8.343733, 1.03258], [9.92065, 6.298205, 2.137918], [0.035196, 9.403481, 3.029118], [1.424666, 7.388944, 4.31992], [9.330936, 5.6918, 14.011987], [2.457406, 8.903243, 12.721185], [0.834952, 6.78254, 11.829985], [0.842082, 9.962991, 10.724647], [9.096151, 7.846867, 9.698422], [0.82422, 5.730743, 8.672196], [0.83135, 8.911195, 7.566859], [9.124496, 6.790491, 6.675658], [2.250966, 10.001934, 5.384856]]}}, {"cell": "Σ5(310) tilt boundary with one Pd", "site": "in place of one Ta, 0.1 Å from site 2, 6 neighbours at 2.65–2.83 Å and the next at 3.12", "energy_from_the_grain_eV": -0.185, "k_mesh": [3, 3, 2], "energy_eV": -1071008.5168491264, "stress_GPa": [[4.4778, -0.4308, 0.1686], [-0.4308, 2.6306, -0.0161], [0.1686, -0.0161, 0.0746]], "total_site_moment_bohr_magnetons": 0.0, "start_made_by": "relaxation in the learned potential PET-OMat", "start_angstrom": {"symbols": ["Ta", "Ta", "Ta", "Ta", "Ta", "Ta", "Ta", "Ta", "Ta", "Ta", "Ta", "Ta", "Ta", "Ta", "Ta", "Ta", "Pd", "Ta", "Ta", "Ta", "Ta", "Ta", "Ta", "Ta", "Ta", "Ta", "Ta", "Ta", "Ta", "Ta", "Ta", "Ta", "Ta", "Ta", "Ta", "Ta", "Ta", "Ta", "Ta", "Ta", "Ta", "Ta", "Ta", "Ta", "Ta", "Ta", "Ta", "Ta", "Ta", "Ta", "Ta", "Ta", "Ta", "Ta", "Ta", "Ta", "Ta", "Ta", "Ta", "Ta", "Ta", "Ta", "Ta", "Ta", "Ta", "Ta", "Ta", "Ta", "Ta", "Ta", "Ta", "Ta", "Ta", "Ta", "Ta", "Ta", "Ta", "Ta", "Ta", "Ta", "Ta", "Ta", "Ta", "Ta", "Ta", "Ta", "Ta", "Ta", "Ta", "Ta", "Ta", "Ta", "Ta", "Ta", "Ta", "Ta", "Ta", "Ta", "Ta", "Ta", "Ta", "Ta", "Ta", "Ta", "Ta", "Ta", "Ta", "Ta"], "cell": [[9.9156, 0.0, 0.0], [0.0, 10.45196, 0.0], [0.0, 0.0, 19.384134]], "positions": [[1.900719, 3.084107, 15.081281], [3.290758, 1.063646, 16.373453], [3.32222, 4.163814, 17.269907], [1.677281, 2.119346, 18.372331], [9.927466, -0.002283, 19.393498], [3.319804, 3.112075, 1.04041], [1.679367, 1.058316, 2.146238], [1.707697, 4.162131, 3.059938], [3.178376, 2.137356, 4.268177], [1.065879, 0.474806, 14.016384], [4.102971, 3.68478, 12.72444], [2.483331, 1.558861, 11.824912], [2.48107, 4.738714, 10.714909], [0.820712, 2.642547, 9.739957], [2.488473, 0.495578, 8.709808], [2.429071, 3.669158, 7.540716], [0.805092, 1.614161, 6.777943], [3.913274, 4.764033, 5.403445], [3.556458, 8.305314, 15.0803], [4.943071, 6.286251, 16.377201], [4.974444, 9.391283, 17.26593], [3.329475, 7.345771, 18.37427], [1.666341, 5.22876, 19.4048], [4.965138, 8.334795, 1.043515], [3.31535, 6.294207, 2.149768], [3.353318, 9.395334, 3.062699], [4.741242, 7.386552, 4.321903], [2.71307, 5.704343, 14.014047], [5.759759, 8.90804, 12.723505], [4.127914, 6.7871, 11.824456], [4.14221, 9.967672, 10.72803], [2.47648, 7.867419, 9.689493], [4.107399, 5.733875, 8.665819], [4.109673, 8.928061, 7.556098], [2.494683, 6.782258, 6.675175], [5.530441, 10.055245, 5.374335], [5.209005, 3.08085, 15.077486], [6.595534, 1.063179, 16.373809], [6.628967, 4.16348, 17.26761], [4.984769, 2.118154, 18.369906], [3.321069, -0.00115, 19.389858], [6.631948, 3.111249, 1.049012], [4.992305, 1.051184, 2.137128], [5.00205, 4.176955, 3.03394], [6.40142, 2.176421, 4.315874], [4.369368, 0.47306, 14.015022], [7.408582, 3.684091, 12.727955], [5.786965, 1.564194, 11.837652], [5.783849, 4.74512, 10.730172], [4.11453, 2.624747, 9.690812], [5.780557, 0.516368, 8.668509], [5.769714, 3.684352, 7.56681], [4.144784, 1.569138, 6.692881], [7.186677, 4.81045, 5.40188], [6.856874, 8.30704, 15.079089], [8.247906, 6.287589, 16.374407], [8.278866, 9.389643, 17.264851], [6.635416, 7.343002, 18.373069], [4.977079, 5.228082, 19.399169], [8.266973, 8.329094, 1.039617], [6.6358, 6.277759, 2.145642], [6.654593, 9.383138, 3.045846], [8.071933, 7.364983, 4.30933], [6.017216, 5.703471, 14.012151], [9.06223, 8.906902, 12.726728], [7.439232, 6.790922, 11.827305], [7.443799, 9.971385, 10.726204], [5.777147, 7.854728, 9.697339], [7.410144, 5.748837, 8.679742], [7.431746, 8.943755, 7.563999], [5.804123, 6.811241, 6.683161], [8.835714, 9.970309, 5.358777], [8.512479, 3.083636, 15.081686], [9.900265, 1.063049, 16.375578], [9.932609, 4.165114, 17.270983], [8.289988, 2.119296, 18.374827], [6.629696, 0.001319, 19.399778], [9.928798, 3.104515, 1.061557], [8.278969, 1.068113, 2.160302], [8.327846, 4.126284, 3.076337], [9.88129, 2.098606, 4.3149], [7.678416, 0.476028, 14.013766], [0.798823, 3.683136, 12.729246], [9.089045, 1.562092, 11.825494], [9.090506, 4.743026, 10.720331], [7.433818, 2.631752, 9.697955], [9.077929, 0.527179, 8.670314], [9.047968, 3.738787, 7.593167], [7.4828, 1.581459, 6.663777], [0.526093, 4.812874, 5.361731], [0.252485, 8.305597, 15.076852], [1.637465, 6.287479, 16.377603], [1.668801, 9.390795, 17.265893], [0.02425, 7.343899, 18.375114], [8.282866, 5.223905, 19.400313], [1.663853, 8.33433, 1.042562], [9.930933, 6.275915, 2.15581], [0.04039, 9.425278, 3.03884], [1.419054, 7.431654, 4.331013], [9.329555, 5.701968, 14.013863], [2.450536, 8.902773, 12.730766], [0.825151, 6.790823, 11.825247], [0.835015, 9.977046, 10.718593], [9.088301, 7.87759, 9.691578], [0.813297, 5.721883, 8.6719], [0.834071, 8.924107, 7.559346], [9.117487, 6.81238, 6.69497], [2.199284, 10.070299, 5.401788]]}, "relaxed_by_dft_angstrom": {"symbols": ["Ta", "Ta", "Ta", "Ta", "Ta", "Ta", "Ta", "Ta", "Ta", "Ta", "Ta", "Ta", "Ta", "Ta", "Ta", "Ta", "Pd", "Ta", "Ta", "Ta", "Ta", "Ta", "Ta", "Ta", "Ta", "Ta", "Ta", "Ta", "Ta", "Ta", "Ta", "Ta", "Ta", "Ta", "Ta", "Ta", "Ta", "Ta", "Ta", "Ta", "Ta", "Ta", "Ta", "Ta", "Ta", "Ta", "Ta", "Ta", "Ta", "Ta", "Ta", "Ta", "Ta", "Ta", "Ta", "Ta", "Ta", "Ta", "Ta", "Ta", "Ta", "Ta", "Ta", "Ta", "Ta", "Ta", "Ta", "Ta", "Ta", "Ta", "Ta", "Ta", "Ta", "Ta", "Ta", "Ta", "Ta", "Ta", "Ta", "Ta", "Ta", "Ta", "Ta", "Ta", "Ta", "Ta", "Ta", "Ta", "Ta", "Ta", "Ta", "Ta", "Ta", "Ta", "Ta", "Ta", "Ta", "Ta", "Ta", "Ta", "Ta", "Ta", "Ta", "Ta", "Ta", "Ta", "Ta", "Ta"], "cell": [[9.9156, 0.0, 0.0], [0.0, 10.45196, 0.0], [0.0, 0.0, 19.384134]], "positions": [[1.849937, 3.12832, 15.111263], [3.283806, 1.083429, 16.357793], [3.3123, 4.186844, 17.28719], [1.696568, 2.140927, 18.38298], [9.946907, 0.020881, 19.399823], [3.316469, 3.127391, 1.057643], [1.714628, 1.074806, 2.14092], [1.752161, 4.18097, 3.12863], [3.29663, 2.075765, 4.201233], [0.951883, 0.533078, 13.980032], [4.093934, 3.667792, 12.700721], [2.477723, 1.541905, 11.821304], [2.468142, 4.719359, 10.699522], [0.806232, 2.637438, 9.728035], [2.475277, 0.475786, 8.701874], [2.3929, 3.651217, 7.491642], [0.778159, 1.575464, 6.797991], [4.043125, 4.661027, 5.438656], [3.643881, 8.263615, 15.072699], [4.968844, 6.278739, 16.410071], [4.97497, 9.421459, 17.275867], [3.335636, 7.361733, 18.381398], [1.682015, 5.250951, 19.417548], [4.965873, 8.349656, 1.068001], [3.295386, 6.3303, 2.187622], [3.386378, 9.395562, 3.110024], [4.866217, 7.326921, 4.292051], [2.744674, 5.692162, 14.008696], [5.755664, 8.885269, 12.711185], [4.086712, 6.795172, 11.801538], [4.124312, 9.945086, 10.734705], [2.467263, 7.83957, 9.682468], [4.076888, 5.708458, 8.63957], [4.078588, 8.909384, 7.545391], [2.52228, 6.752733, 6.598207], [5.531028, 10.041055, 5.382757], [5.147505, 3.107981, 15.085652], [6.592157, 1.080588, 16.353517], [6.65912, 4.162853, 17.2484], [4.99492, 2.138119, 18.355205], [3.339585, 0.012849, 19.390662], [6.652232, 3.126127, 1.038507], [5.02366, 1.047032, 2.115712], [5.010492, 4.212005, 3.004083], [6.363575, 2.196834, 4.323823], [4.41936, 0.440218, 14.026839], [7.379556, 3.691119, 12.769005], [5.784425, 1.553985, 11.829746], [5.778088, 4.729367, 10.732732], [4.095076, 2.601842, 9.678079], [5.763613, 0.4938, 8.656188], [5.780567, 3.641925, 7.585801], [4.094261, 1.556248, 6.684137], [7.150315, 4.807782, 5.407821], [6.810255, 8.342451, 15.10244], [8.246269, 6.311174, 16.364738], [8.271498, 9.410548, 17.273782], [6.652723, 7.363372, 18.375281], [4.98522, 5.241402, 19.402352], [8.278231, 8.351279, 1.036977], [6.665866, 6.283088, 2.113331], [6.689266, 9.400631, 3.061635], [8.12376, 7.340199, 4.268395], [5.909755, 5.746664, 13.983474], [9.060461, 8.892238, 12.700827], [7.436826, 6.765389, 11.836947], [7.428659, 9.955692, 10.717001], [5.75773, 7.836125, 9.696043], [7.396641, 5.735682, 8.69876], [7.416096, 8.941588, 7.576498], [5.776202, 6.8031, 6.712873], [8.881369, 9.923622, 5.367793], [8.598825, 3.034507, 15.075632], [9.930026, 1.052891, 16.408871], [9.934222, 4.198217, 17.282113], [8.295936, 2.139271, 18.377923], [6.641231, 0.021477, 19.399506], [9.953786, 3.12529, 1.08937], [8.285318, 1.10716, 2.176211], [8.338164, 4.155624, 3.089605], [9.904398, 2.112821, 4.330907], [7.710132, 0.460418, 14.006305], [0.791832, 3.659745, 12.723192], [9.049143, 1.57388, 11.805834], [9.075686, 4.728951, 10.727152], [7.425935, 2.61352, 9.68857], [9.059386, 0.505481, 8.666531], [9.032277, 3.724822, 7.582373], [7.486203, 1.549634, 6.653713], [0.409673, 4.89894, 5.351679], [0.199564, 8.33373, 15.081166], [1.640009, 6.311257, 16.360751], [1.700255, 9.389195, 17.253321], [0.038856, 7.363607, 18.365781], [8.303179, 5.232683, 19.393413], [1.688155, 8.360834, 1.044043], [9.961641, 6.273624, 2.139377], [0.057089, 9.481601, 3.007166], [1.257396, 7.501601, 4.35926], [9.376275, 5.665969, 14.034469], [2.418995, 8.910826, 12.774445], [0.830661, 6.775795, 11.828735], [0.838489, 9.968219, 10.722652], [9.086073, 7.852734, 9.70758], [0.817724, 5.692311, 8.644975], [0.85613, 8.880753, 7.578629], [9.06078, 6.835704, 6.723799], [2.146874, 10.082902, 5.428461]]}}, {"cell": "Σ5(310) tilt boundary with one Pd", "site": "in place of one Ta, 0.4 Å from site 1, with like sites only 2.94 Å apart, 10 neighbours at 2.63–3.31 Å and the next at 3.65", "energy_from_the_grain_eV": -0.172, "k_mesh": [3, 3, 2], "energy_eV": -1071008.4997664397, "stress_GPa": [[4.0385, -0.3747, -0.1182], [-0.3747, 2.4376, 0.1477], [-0.1182, 0.1477, 0.219]], "total_site_moment_bohr_magnetons": 0.0, "start_made_by": "relaxation in the learned potential PET-OMat", "start_angstrom": {"symbols": ["Ta", "Ta", "Ta", "Ta", "Ta", "Ta", "Ta", "Ta", "Ta", "Ta", "Ta", "Ta", "Ta", "Ta", "Ta", "Ta", "Ta", "Ta", "Ta", "Ta", "Ta", "Ta", "Ta", "Ta", "Ta", "Ta", "Ta", "Ta", "Ta", "Ta", "Ta", "Ta", "Ta", "Ta", "Ta", "Ta", "Ta", "Ta", "Ta", "Ta", "Ta", "Ta", "Ta", "Ta", "Ta", "Ta", "Ta", "Ta", "Ta", "Ta", "Ta", "Ta", "Ta", "Ta", "Ta", "Ta", "Ta", "Ta", "Ta", "Ta", "Ta", "Ta", "Ta", "Ta", "Ta", "Ta", "Ta", "Ta", "Ta", "Ta", "Ta", "Ta", "Ta", "Ta", "Ta", "Ta", "Ta", "Ta", "Ta", "Ta", "Ta", "Ta", "Ta", "Ta", "Ta", "Ta", "Ta", "Ta", "Ta", "Ta", "Ta", "Ta", "Ta", "Ta", "Ta", "Ta", "Ta", "Ta", "Ta", "Pd", "Ta", "Ta", "Ta", "Ta", "Ta", "Ta", "Ta", "Ta"], "cell": [[9.9156, 0.0, 0.0], [0.0, 10.45196, 0.0], [0.0, 0.0, 19.384134]], "positions": [[2.065197, 2.918435, 15.025062], [3.319511, 1.02085, 16.41585], [3.342219, 4.155463, 17.25905], [1.673188, 2.099216, 18.365647], [9.929938, -0.014985, 19.384131], [3.312813, 3.107429, 1.041331], [1.663601, 1.062541, 2.141861], [1.689793, 4.173401, 3.033294], [3.08105, 2.169612, 4.329787], [1.154477, 0.342695, 14.062841], [4.122448, 3.66395, 12.706288], [2.441133, 1.601218, 11.870526], [2.455007, 4.754064, 10.773575], [0.8224, 2.641379, 9.738844], [2.466195, 0.528457, 8.696882], [2.478262, 3.70135, 7.586509], [0.863368, 1.576112, 6.691197], [3.903607, 4.786644, 5.395881], [3.502898, 8.297527, 15.095567], [4.968546, 6.300331, 16.386173], [4.979823, 9.376672, 17.285395], [3.325299, 7.334622, 18.36962], [1.673678, 5.21738, 19.383163], [4.964307, 8.333628, 1.039844], [3.314501, 6.29222, 2.144031], [3.33969, 9.399576, 3.031583], [4.725051, 7.402034, 4.327148], [2.877149, 5.629686, 14.062191], [5.750533, 8.912751, 12.722078], [4.138078, 6.79703, 11.805705], [4.140526, 9.990092, 10.721144], [2.477033, 7.85841, 9.709624], [4.124306, 5.742666, 8.672355], [4.13383, 8.927872, 7.566386], [2.511152, 6.799266, 6.688761], [5.547337, 10.020979, 5.388691], [5.231625, 3.10217, 15.068071], [6.597583, 1.05501, 16.401212], [6.646511, 4.186003, 17.27251], [4.991673, 2.120072, 18.39573], [3.315818, -0.008064, 19.402635], [6.620837, 3.112372, 1.043025], [4.972201, 1.064853, 2.150559], [4.996652, 4.17835, 3.037619], [6.383474, 2.172861, 4.330517], [4.335601, 0.491723, 14.00928], [7.381781, 3.670943, 12.712162], [5.780282, 1.56895, 11.81783], [5.794304, 4.757409, 10.711849], [4.12274, 2.638583, 9.703894], [5.782456, 0.522999, 8.677117], [5.790795, 3.699401, 7.57251], [4.163775, 1.580408, 6.689954], [7.221786, 4.776928, 5.395726], [6.797176, 8.350389, 15.11358], [8.28284, 6.250622, 16.282375], [8.304955, 9.352727, 17.233411], [6.654026, 7.33923, 18.36011], [4.97804, 5.228798, 19.40159], [8.268052, 8.333119, 1.029175], [6.624965, 6.294405, 2.141773], [6.650892, 9.397234, 3.038944], [8.054308, 7.381882, 4.320373], [5.959455, 5.731523, 13.999775], [9.038092, 8.960622, 12.768599], [7.421437, 6.825381, 11.792164], [7.454499, 9.977151, 10.745826], [5.785791, 7.87342, 9.682386], [7.429727, 5.752011, 8.682135], [7.442749, 8.931684, 7.570391], [5.826384, 6.800995, 6.674273], [8.87741, 9.997174, 5.394634], [8.421638, 3.138945, 15.126899], [9.878862, 1.069585, 16.32973], [9.956347, 4.121578, 17.259755], [8.300783, 2.110193, 18.361576], [6.632377, -0.004743, 19.397065], [9.923825, 3.107066, 1.029027], [8.275456, 1.063614, 2.138574], [8.305419, 4.17338, 3.03398], [9.698533, 2.158614, 4.324533], [7.577095, 0.552231, 13.995292], [0.748704, 3.823075, 12.868756], [9.135624, 1.603682, 11.89935], [9.107491, 4.745583, 10.731196], [7.44803, 2.638665, 9.718847], [9.085244, 0.526541, 8.697456], [9.098013, 3.699234, 7.588057], [7.483131, 1.574611, 6.683665], [0.599632, 4.775886, 5.3963], [0.303076, 8.209405, 15.0594], [1.656267, 6.220826, 16.363687], [1.643616, 9.371699, 17.246594], [0.018421, 7.309116, 18.328144], [8.282833, 5.229231, 19.387371], [1.655988, 8.328221, 1.026826], [9.9293, 6.289134, 2.131792], [0.035499, 9.395882, 3.024844], [1.421861, 7.391183, 4.328271], [9.021777, 5.803265, 13.789961], [2.479535, 8.889609, 12.699747], [0.843757, 6.815298, 11.858844], [0.826333, 9.972583, 10.756291], [9.09794, 7.863985, 9.715763], [0.822681, 5.751262, 8.70649], [0.831337, 8.931124, 7.582495], [9.129096, 6.8013, 6.689051], [2.244759, 10.010343, 5.388271]]}, "relaxed_by_dft_angstrom": {"symbols": ["Ta", "Ta", "Ta", "Ta", "Ta", "Ta", "Ta", "Ta", "Ta", "Ta", "Ta", "Ta", "Ta", "Ta", "Ta", "Ta", "Ta", "Ta", "Ta", "Ta", "Ta", "Ta", "Ta", "Ta", "Ta", "Ta", "Ta", "Ta", "Ta", "Ta", "Ta", "Ta", "Ta", "Ta", "Ta", "Ta", "Ta", "Ta", "Ta", "Ta", "Ta", "Ta", "Ta", "Ta", "Ta", "Ta", "Ta", "Ta", "Ta", "Ta", "Ta", "Ta", "Ta", "Ta", "Ta", "Ta", "Ta", "Ta", "Ta", "Ta", "Ta", "Ta", "Ta", "Ta", "Ta", "Ta", "Ta", "Ta", "Ta", "Ta", "Ta", "Ta", "Ta", "Ta", "Ta", "Ta", "Ta", "Ta", "Ta", "Ta", "Ta", "Ta", "Ta", "Ta", "Ta", "Ta", "Ta", "Ta", "Ta", "Ta", "Ta", "Ta", "Ta", "Ta", "Ta", "Ta", "Ta", "Ta", "Ta", "Pd", "Ta", "Ta", "Ta", "Ta", "Ta", "Ta", "Ta", "Ta"], "cell": [[9.9156, 0.0, 0.0], [0.0, 10.45196, 0.0], [0.0, 0.0, 19.384134]], "positions": [[2.137605, 2.932808, 15.034689], [3.340391, 1.006643, 16.423147], [3.344294, 4.156134, 17.291021], [1.656926, 2.105165, 18.338266], [9.932723, -0.010399, 19.366212], [3.314382, 3.101712, 1.05781], [1.635843, 1.070319, 2.15805], [1.692919, 4.170359, 3.043546], [3.113682, 2.157762, 4.32728], [1.299731, 0.299611, 14.071413], [4.110965, 3.667463, 12.724157], [2.436834, 1.605461, 11.850339], [2.448137, 4.746686, 10.795935], [0.820454, 2.632284, 9.751442], [2.450484, 0.521307, 8.678979], [2.469004, 3.679874, 7.597831], [0.891915, 1.545097, 6.637433], [3.803308, 4.828248, 5.384597], [3.493722, 8.325774, 15.106347], [4.943278, 6.294286, 16.367109], [4.981054, 9.385303, 17.304172], [3.33188, 7.347066, 18.374149], [1.666787, 5.216856, 19.380319], [4.97898, 8.329905, 1.026004], [3.342525, 6.262148, 2.124724], [3.331942, 9.41331, 2.990333], [4.653189, 7.420732, 4.325091], [2.77414, 5.664872, 14.023286], [5.753193, 8.911338, 12.703537], [4.146154, 6.779755, 11.808394], [4.13842, 9.98787, 10.713243], [2.474273, 7.863558, 9.705992], [4.130472, 5.731136, 8.677101], [4.163586, 8.901312, 7.587547], [2.487312, 6.820722, 6.725303], [5.573406, 9.984453, 5.41358], [5.207019, 3.126983, 15.112437], [6.600204, 1.058606, 16.417661], [6.623611, 4.210785, 17.306786], [4.989961, 2.12662, 18.402538], [3.30382, 0.002347, 19.404779], [6.618722, 3.106788, 1.052057], [4.983005, 1.066545, 2.140331], [5.026498, 4.159455, 3.084007], [6.5012, 2.093149, 4.285597], [4.331265, 0.512048, 13.984741], [7.365914, 3.654762, 12.687539], [5.754724, 1.582851, 11.779465], [5.793254, 4.764612, 10.72172], [4.111172, 2.648397, 9.697383], [5.781981, 0.509609, 8.690046], [5.770646, 3.712269, 7.560634], [4.165476, 1.567397, 6.698042], [7.311084, 4.72924, 5.412533], [6.716892, 8.397928, 15.126498], [8.25351, 6.264257, 16.244497], [8.327998, 9.357932, 17.191439], [6.661338, 7.34512, 18.340323], [4.987658, 5.233907, 19.412661], [8.286896, 8.332091, 1.030476], [6.613131, 6.299821, 2.148941], [6.651384, 9.406149, 3.03167], [8.033361, 7.396184, 4.328636], [5.959234, 5.738219, 13.980515], [9.001776, 8.977855, 12.855827], [7.443065, 6.825928, 11.821558], [7.480712, 9.975421, 10.77262], [5.795298, 7.859026, 9.698763], [7.433089, 5.745718, 8.672089], [7.450509, 8.904578, 7.591773], [5.839586, 6.777988, 6.642113], [8.74595, 10.059809, 5.371907], [8.284503, 3.234037, 15.166587], [9.85819, 1.111262, 16.224945], [9.943554, 4.142905, 17.2318], [8.325449, 2.118881, 18.326672], [6.654119, -0.003848, 19.381412], [9.932163, 3.106835, 1.015097], [8.314702, 1.033186, 2.107477], [8.297801, 4.193693, 3.000567], [9.585519, 2.198564, 4.334795], [7.447541, 0.634973, 13.95878], [0.732893, 3.795513, 12.901655], [9.144324, 1.594232, 11.945048], [9.119222, 4.733082, 10.738626], [7.454983, 2.639814, 9.723985], [9.101096, 0.521541, 8.699568], [9.129845, 3.672406, 7.601975], [7.452254, 1.594895, 6.725311], [0.611841, 4.751828, 5.416591], [0.411446, 8.162779, 15.042486], [1.688791, 6.227614, 16.415301], [1.622529, 9.397934, 17.243564], [0.011969, 7.320251, 18.322702], [8.287276, 5.235716, 19.387011], [1.637258, 8.332928, 1.03347], [9.938804, 6.292174, 2.13065], [0.067804, 9.372574, 3.077045], [1.554276, 7.306964, 4.283568], [9.051947, 5.80546, 13.784369], [2.500208, 8.84981, 12.664235], [0.807352, 6.825212, 11.845076], [0.812688, 9.975033, 10.770203], [9.086944, 7.865714, 9.731647], [0.812807, 5.749002, 8.722067], [0.800992, 8.944977, 7.562453], [9.134213, 6.788839, 6.684742], [2.376764, 9.937012, 5.415165]]}}, {"cell": "Σ5(310) tilt boundary with one Pd", "site": "interstitial, with like sites only 2.83 Å apart, 10 neighbours at 2.46–3.35 Å and the next at 3.93", "energy_from_the_grain_eV": -0.161, "k_mesh": [3, 3, 2], "energy_eV": -1080952.7894658349, "stress_GPa": [[1.409, -0.3099, 0.587], [-0.3099, 0.7217, 0.0313], [0.587, 0.0313, -1.313]], "total_site_moment_bohr_magnetons": 0.0, "start_made_by": "relaxation in the learned potential PET-OMat", "start_angstrom": {"symbols": ["Ta", "Ta", "Ta", "Ta", "Ta", "Ta", "Ta", "Ta", "Ta", "Ta", "Ta", "Ta", "Ta", "Ta", "Ta", "Ta", "Ta", "Ta", "Ta", "Ta", "Ta", "Ta", "Ta", "Ta", "Ta", "Ta", "Ta", "Ta", "Ta", "Ta", "Ta", "Ta", "Ta", "Ta", "Ta", "Ta", "Ta", "Ta", "Ta", "Ta", "Ta", "Ta", "Ta", "Ta", "Ta", "Ta", "Ta", "Ta", "Ta", "Ta", "Ta", "Ta", "Ta", "Ta", "Ta", "Ta", "Ta", "Ta", "Ta", "Ta", "Ta", "Ta", "Ta", "Ta", "Ta", "Ta", "Ta", "Ta", "Ta", "Ta", "Ta", "Ta", "Ta", "Ta", "Ta", "Ta", "Ta", "Ta", "Ta", "Ta", "Ta", "Ta", "Ta", "Ta", "Ta", "Ta", "Ta", "Ta", "Ta", "Ta", "Ta", "Ta", "Ta", "Ta", "Ta", "Ta", "Ta", "Ta", "Ta", "Ta", "Ta", "Ta", "Ta", "Ta", "Ta", "Ta", "Ta", "Ta", "Pd"], "cell": [[9.9156, 0.0, 0.0], [0.0, 10.45196, 0.0], [0.0, 0.0, 19.384134]], "positions": [[1.957166, 3.051348, 15.062171], [3.335388, 1.081535, 16.383589], [3.371154, 4.190144, 17.245609], [1.737522, 2.15726, 18.334011], [10.012614, -0.008639, 19.294105], [3.40907, 3.166207, 1.019011], [1.761906, 1.075934, 2.041062], [1.748294, 4.249727, 2.9766], [2.804909, 2.217846, 4.479739], [1.068858, 0.451705, 14.019178], [4.075083, 3.676953, 12.731726], [2.4322, 1.565133, 11.865548], [2.427938, 4.736756, 10.754438], [0.743437, 2.636158, 9.741614], [2.347916, 0.457071, 8.805606], [2.399643, 3.699625, 7.597122], [0.74565, 1.565797, 6.746087], [3.676181, 5.051539, 5.276584], [3.563978, 8.301032, 15.081934], [4.979181, 6.306078, 16.377731], [5.01513, 9.406008, 17.246736], [3.375157, 7.371259, 18.365321], [1.735208, 5.257253, 19.359542], [5.0116, 8.379782, 1.026139], [3.389555, 6.336465, 2.138099], [3.37531, 9.477818, 3.026366], [4.675801, 7.569425, 4.373306], [2.720205, 5.680679, 14.024241], [5.719446, 8.900542, 12.754936], [4.098607, 6.781096, 11.847838], [4.102007, 9.942674, 10.777954], [2.427278, 7.832261, 9.72928], [4.065981, 5.755511, 8.69525], [4.108952, 8.929824, 7.567867], [2.402142, 6.857259, 6.745725], [5.552009, 10.18722, 5.356617], [5.209443, 3.098783, 15.073286], [6.617707, 1.086815, 16.361544], [6.65985, 4.188247, 17.25802], [5.036614, 2.153054, 18.362605], [3.395286, 0.032169, 19.383457], [6.713171, 3.148032, 1.026581], [5.027217, 1.148483, 2.2091], [5.102548, 4.201445, 3.008407], [7.18153, 1.935846, 3.93137], [4.331219, 0.486668, 14.015926], [7.370856, 3.677989, 12.738219], [5.747583, 1.555844, 11.859237], [5.741571, 4.739126, 10.725438], [4.053602, 2.621669, 9.74449], [5.741435, 0.502742, 8.745561], [5.673479, 3.738352, 7.665069], [3.868861, 1.394962, 6.940235], [7.230488, 4.855819, 5.402224], [6.882073, 8.293698, 15.068703], [8.276556, 6.297246, 16.37343], [8.309689, 9.404605, 17.221223], [6.674183, 7.367496, 18.360288], [5.033808, 5.260957, 19.408233], [8.31765, 8.351527, 0.999715], [6.668253, 6.335768, 2.150649], [6.701924, 9.443415, 3.007082], [8.026944, 7.4592, 4.335248], [6.00312, 5.701828, 14.011105], [9.020887, 8.888189, 12.750674], [7.392747, 6.787166, 11.834455], [7.394956, 9.952022, 10.760542], [5.734037, 7.852546, 9.713085], [7.378051, 5.75788, 8.684918], [7.372972, 8.929218, 7.556071], [5.774825, 6.782775, 6.673272], [8.850143, 10.041077, 5.421535], [8.495178, 3.095266, 15.079721], [9.931304, 1.085167, 16.341548], [9.984868, 4.184542, 17.224231], [8.339026, 2.155691, 18.316564], [6.643063, 0.0116, 19.329792], [10.020827, 3.175843, 0.959478], [8.464457, 1.006104, 1.872266], [8.445738, 4.244401, 3.028897], [9.98776, 2.070126, 4.155189], [7.658699, 0.476276, 14.014263], [0.758017, 3.682255, 12.764226], [9.050904, 1.563111, 11.857722], [9.047036, 4.73671, 10.756618], [7.371677, 2.623526, 9.735796], [9.00611, 0.498565, 8.722587], [8.984098, 3.707868, 7.600019], [7.391923, 1.589864, 6.737349], [0.657028, 4.68281, 5.409605], [0.252551, 8.298145, 15.077621], [1.673064, 6.305557, 16.36688], [1.715191, 9.404886, 17.228296], [0.070492, 7.365539, 18.343311], [8.332547, 5.26318, 19.361308], [1.715984, 8.360063, 1.020779], [9.962801, 6.340406, 2.098568], [0.10016, 9.393017, 3.039709], [1.50909, 7.349467, 4.285374], [9.275381, 5.715444, 14.000034], [2.424071, 8.883805, 12.749609], [0.792413, 6.776795, 11.850884], [0.770812, 9.943581, 10.777685], [9.022908, 7.838722, 9.712505], [0.742524, 5.714133, 8.707513], [0.731114, 8.912251, 7.616335], [9.085526, 6.772848, 6.666579], [2.180574, 9.963855, 5.402657], [5.265871, 2.679877, 5.219159]]}, "relaxed_by_dft_angstrom": {"symbols": ["Ta", "Ta", "Ta", "Ta", "Ta", "Ta", "Ta", "Ta", "Ta", "Ta", "Ta", "Ta", "Ta", "Ta", "Ta", "Ta", "Ta", "Ta", "Ta", "Ta", "Ta", "Ta", "Ta", "Ta", "Ta", "Ta", "Ta", "Ta", "Ta", "Ta", "Ta", "Ta", "Ta", "Ta", "Ta", "Ta", "Ta", "Ta", "Ta", "Ta", "Ta", "Ta", "Ta", "Ta", "Ta", "Ta", "Ta", "Ta", "Ta", "Ta", "Ta", "Ta", "Ta", "Ta", "Ta", "Ta", "Ta", "Ta", "Ta", "Ta", "Ta", "Ta", "Ta", "Ta", "Ta", "Ta", "Ta", "Ta", "Ta", "Ta", "Ta", "Ta", "Ta", "Ta", "Ta", "Ta", "Ta", "Ta", "Ta", "Ta", "Ta", "Ta", "Ta", "Ta", "Ta", "Ta", "Ta", "Ta", "Ta", "Ta", "Ta", "Ta", "Ta", "Ta", "Ta", "Ta", "Ta", "Ta", "Ta", "Ta", "Ta", "Ta", "Ta", "Ta", "Ta", "Ta", "Ta", "Ta", "Pd"], "cell": [[9.9156, 0.0, 0.0], [0.0, 10.45196, 0.0], [0.0, 0.0, 19.384134]], "positions": [[2.034916, 3.025558, 15.052826], [3.417139, 1.090446, 16.415306], [3.476115, 4.206522, 17.239592], [1.809871, 2.200876, 18.336515], [10.096119, 0.042887, 19.320564], [3.477238, 3.19972, 1.040391], [1.841755, 1.064021, 2.084761], [1.810961, 4.301611, 3.001482], [2.793686, 2.233006, 4.47087], [1.133233, 0.395327, 14.021619], [3.991308, 3.674792, 12.805101], [2.345398, 1.564399, 11.84145], [2.359095, 4.704128, 10.783896], [0.66703, 2.591802, 9.738064], [2.270617, 0.422322, 8.769105], [2.336588, 3.659183, 7.627919], [0.669084, 1.581518, 6.743155], [3.698913, 4.993261, 5.373595], [3.504611, 8.360437, 15.101399], [5.035774, 6.372905, 16.364656], [5.10325, 9.436738, 17.234262], [3.477607, 7.431994, 18.371207], [1.820945, 5.291317, 19.370311], [5.087058, 8.422669, 1.043996], [3.487357, 6.342924, 2.10475], [3.513559, 9.478539, 3.13453], [5.010486, 7.369021, 4.215347], [2.434826, 5.742388, 13.944725], [5.618386, 8.862878, 12.791258], [4.04419, 6.731384, 11.863851], [4.028687, 9.908626, 10.77083], [2.349117, 7.80091, 9.714912], [3.978318, 5.706871, 8.708785], [3.994936, 8.896577, 7.535022], [2.284545, 6.81071, 6.770839], [5.593064, 10.05855, 5.367716], [5.314419, 3.018247, 15.072713], [6.740115, 1.110231, 16.425554], [6.710543, 4.249031, 17.271488], [5.112974, 2.202451, 18.3805], [3.475152, 0.079217, 19.39864], [6.779062, 3.191892, 1.05097], [5.079338, 1.16591, 2.200975], [5.162452, 4.241621, 3.047495], [7.236847, 1.965772, 3.915575], [4.17867, 0.528256, 13.947853], [7.309006, 3.610618, 12.714062], [5.628952, 1.554202, 11.821428], [5.653231, 4.699962, 10.724169], [3.978287, 2.586205, 9.732363], [5.651552, 0.445682, 8.720347], [5.602873, 3.701761, 7.667504], [3.825105, 1.351851, 6.886102], [7.060441, 4.893363, 5.329934], [6.955823, 8.265791, 15.051362], [8.369315, 6.312631, 16.390308], [8.420357, 9.425022, 17.199705], [6.752196, 7.420341, 18.340227], [5.115882, 5.294606, 19.402767], [8.411057, 8.394997, 1.001746], [6.777262, 6.3367, 2.103468], [6.783728, 9.513363, 2.990735], [8.069555, 7.46107, 4.274284], [6.054033, 5.644787, 14.008278], [8.948027, 8.898276, 12.824423], [7.303972, 6.791922, 11.819001], [7.324307, 9.924629, 10.786035], [5.650592, 7.815402, 9.713368], [7.309025, 5.710817, 8.690094], [7.321409, 8.879261, 7.577805], [5.684472, 6.778845, 6.735668], [8.790581, 10.071327, 5.418665], [8.439723, 3.158362, 15.096375], [9.976317, 1.152132, 16.330513], [10.069895, 4.213502, 17.209325], [8.433326, 2.217019, 18.324063], [6.736463, 0.055631, 19.337433], [10.093771, 3.202152, 0.991738], [8.553519, 1.031457, 1.892841], [8.543192, 4.328428, 3.069577], [10.025107, 2.084522, 4.135938], [7.387917, 0.529369, 13.936964], [0.660191, 3.635524, 12.810581], [8.994975, 1.516491, 11.872038], [8.975624, 4.698751, 10.757316], [7.301838, 2.580175, 9.726476], [8.926815, 0.456338, 8.705239], [8.895434, 3.677419, 7.571436], [7.305422, 1.550527, 6.731896], [0.649914, 4.694499, 5.426899], [0.377762, 8.212517, 15.075258], [1.801034, 6.328041, 16.442306], [1.759538, 9.464822, 17.258054], [0.154717, 7.421245, 18.359749], [8.423293, 5.310453, 19.367994], [1.814632, 8.412249, 1.069867], [10.05809, 6.389828, 2.105679], [0.177453, 9.409865, 3.084613], [1.72278, 7.349834, 4.219061], [9.125683, 5.755124, 13.920436], [2.36788, 8.822727, 12.725438], [0.674806, 6.783848, 11.814421], [0.677974, 9.911366, 10.772477], [8.947655, 7.813597, 9.709293], [0.655584, 5.672168, 8.695976], [0.637547, 8.878688, 7.597469], [9.000497, 6.726397, 6.668587], [2.012184, 10.031961, 5.359776], [5.253601, 2.648335, 5.197044]]}}, {"cell": "Σ5(310) tilt boundary with one Pd", "site": "in place of one Ta, 0.2 Å from site 3, 13 neighbours at 2.78–3.39 Å and the next at 3.99", "energy_from_the_grain_eV": 0.122, "k_mesh": [3, 3, 2], "energy_eV": -1071008.2147384584, "stress_GPa": [[4.5553, -0.529, 0.1089], [-0.529, 2.7806, -0.0892], [0.1089, -0.0892, -0.1898]], "total_site_moment_bohr_magnetons": 0.0, "start_made_by": "relaxation in the learned potential PET-OMat", "start_angstrom": {"symbols": ["Ta", "Ta", "Ta", "Ta", "Ta", "Ta", "Ta", "Ta", "Ta", "Ta", "Ta", "Ta", "Ta", "Ta", "Ta", "Ta", "Ta", "Ta", "Ta", "Ta", "Ta", "Ta", "Ta", "Ta", "Ta", "Ta", "Ta", "Ta", "Ta", "Ta", "Ta", "Ta", "Ta", "Ta", "Ta", "Ta", "Ta", "Ta", "Ta", "Ta", "Ta", "Ta", "Ta", "Ta", "Ta", "Ta", "Ta", "Ta", "Ta", "Ta", "Ta", "Ta", "Ta", "Ta", "Ta", "Ta", "Ta", "Ta", "Ta", "Ta", "Ta", "Ta", "Ta", "Ta", "Ta", "Pd", "Ta", "Ta", "Ta", "Ta", "Ta", "Ta", "Ta", "Ta", "Ta", "Ta", "Ta", "Ta", "Ta", "Ta", "Ta", "Ta", "Ta", "Ta", "Ta", "Ta", "Ta", "Ta", "Ta", "Ta", "Ta", "Ta", "Ta", "Ta", "Ta", "Ta", "Ta", "Ta", "Ta", "Ta", "Ta", "Ta", "Ta", "Ta", "Ta", "Ta", "Ta", "Ta"], "cell": [[9.9156, 0.0, 0.0], [0.0, 10.45196, 0.0], [0.0, 0.0, 19.384134]], "positions": [[1.872173, 3.096363, 15.084334], [3.27201, 1.092296, 16.34888], [3.303529, 4.190537, 17.24925], [1.661739, 2.145016, 18.35955], [9.910846, 0.029745, 19.399567], [3.291337, 3.136557, 1.031686], [1.648893, 1.092221, 2.143342], [1.683771, 4.191344, 3.031101], [3.072323, 2.172726, 4.335508], [1.026821, 0.453601, 14.008121], [4.140682, 3.680117, 12.725067], [2.510813, 1.530969, 11.864227], [2.51149, 4.718554, 10.740365], [0.851351, 2.597967, 9.715167], [2.493051, 0.488777, 8.690477], [2.499182, 3.66616, 7.576656], [0.872862, 1.553681, 6.685506], [3.938377, 4.756149, 5.404813], [3.538089, 8.3119, 15.105638], [4.914908, 6.300903, 16.361744], [4.922489, 9.440402, 17.292179], [3.299941, 7.362068, 18.365591], [1.645767, 5.253966, 19.390461], [4.941787, 8.358684, 1.041755], [3.295503, 6.317822, 2.142414], [3.331717, 9.41429, 3.032837], [4.722978, 7.399897, 4.335893], [2.752104, 5.686473, 14.020366], [5.822721, 8.836835, 12.722231], [4.164392, 6.752524, 11.846133], [4.166409, 9.932964, 10.752584], [2.507025, 7.828147, 9.718002], [4.146785, 5.715325, 8.681158], [4.151021, 8.891358, 7.581543], [2.529139, 6.770865, 6.670377], [5.564455, 10.000812, 5.395471], [5.238389, 3.082401, 15.056736], [6.583412, 1.094663, 16.382339], [6.612329, 4.205977, 17.244158], [4.958419, 2.151311, 18.367078], [3.294816, 0.028309, 19.401359], [6.599199, 3.138297, 1.032521], [4.953376, 1.091091, 2.146447], [4.985413, 4.194291, 3.025019], [6.366239, 2.184585, 4.339557], [4.45004, 0.393787, 14.040566], [7.405872, 3.675702, 12.712726], [5.807455, 1.537543, 11.848661], [5.794009, 4.693738, 10.698271], [4.147739, 2.595322, 9.719604], [5.794841, 0.476982, 8.689006], [5.808138, 3.670313, 7.585433], [4.180956, 1.553481, 6.690299], [7.223873, 4.765949, 5.389014], [6.698207, 8.392551, 15.188267], [8.231523, 6.328043, 16.339823], [8.25372, 9.427837, 17.280005], [6.605878, 7.37304, 18.368251], [4.95169, 5.249877, 19.394242], [8.247561, 8.360401, 1.038357], [6.605312, 6.317126, 2.14016], [6.63859, 9.417753, 3.03449], [8.027253, 7.403641, 4.331938], [6.112368, 5.736634, 14.026507], [9.035485, 8.845532, 12.706537], [7.481331, 6.722523, 11.713661], [7.475021, 9.95923, 10.716818], [5.799339, 7.835602, 9.687482], [7.452985, 5.710777, 8.660634], [7.457371, 8.895456, 7.577262], [5.834582, 6.777433, 6.685189], [8.8791, 10.001328, 5.395026], [8.504075, 3.113673, 15.057017], [9.884092, 1.092783, 16.372163], [9.912387, 4.20118, 17.25681], [8.269605, 2.155412, 18.371766], [6.605826, 0.033952, 19.41058], [9.904707, 3.139065, 1.032453], [8.257533, 1.093967, 2.147609], [8.292977, 4.193266, 3.02638], [9.677301, 2.182137, 4.336224], [7.695571, 0.432726, 14.033097], [0.806384, 3.674625, 12.72255], [9.10463, 1.543604, 11.840326], [9.133472, 4.715583, 10.714048], [7.460185, 2.613895, 9.70857], [9.105911, 0.480213, 8.683617], [9.110924, 3.672503, 7.584453], [7.483415, 1.552053, 6.683618], [0.614286, 4.769591, 5.399295], [0.160777, 8.34461, 15.101676], [1.611263, 6.315543, 16.347951], [1.642573, 9.416633, 17.259817], [-0.002783, 7.368979, 18.357918], [8.257174, 5.25592, 19.390934], [1.636589, 8.359881, 1.034669], [9.911737, 6.316245, 2.13955], [0.028234, 9.419892, 3.028801], [1.40062, 7.408573, 4.336532], [9.312124, 5.71797, 13.994273], [2.459868, 8.875063, 12.739477], [0.866529, 6.763033, 11.83117], [0.854244, 9.939213, 10.748446], [9.141621, 7.846234, 9.666309], [0.842847, 5.716467, 8.682282], [0.853471, 8.89283, 7.574829], [9.134116, 6.779178, 6.685113], [2.274363, 9.998108, 5.40187]]}, "relaxed_by_dft_angstrom": {"symbols": ["Ta", "Ta", "Ta", "Ta", "Ta", "Ta", "Ta", "Ta", "Ta", "Ta", "Ta", "Ta", "Ta", "Ta", "Ta", "Ta", "Ta", "Ta", "Ta", "Ta", "Ta", "Ta", "Ta", "Ta", "Ta", "Ta", "Ta", "Ta", "Ta", "Ta", "Ta", "Ta", "Ta", "Ta", "Ta", "Ta", "Ta", "Ta", "Ta", "Ta", "Ta", "Ta", "Ta", "Ta", "Ta", "Ta", "Ta", "Ta", "Ta", "Ta", "Ta", "Ta", "Ta", "Ta", "Ta", "Ta", "Ta", "Ta", "Ta", "Ta", "Ta", "Ta", "Ta", "Ta", "Ta", "Pd", "Ta", "Ta", "Ta", "Ta", "Ta", "Ta", "Ta", "Ta", "Ta", "Ta", "Ta", "Ta", "Ta", "Ta", "Ta", "Ta", "Ta", "Ta", "Ta", "Ta", "Ta", "Ta", "Ta", "Ta", "Ta", "Ta", "Ta", "Ta", "Ta", "Ta", "Ta", "Ta", "Ta", "Ta", "Ta", "Ta", "Ta", "Ta", "Ta", "Ta", "Ta", "Ta"], "cell": [[9.9156, 0.0, 0.0], [0.0, 10.45196, 0.0], [0.0, 0.0, 19.384134]], "positions": [[1.708298, 3.191043, 15.126439], [3.239628, 1.105453, 16.274862], [3.310974, 4.159755, 17.240537], [1.6839, 2.135927, 18.340548], [9.924127, 0.013683, 19.39406], [3.300801, 3.123889, 1.023095], [1.685622, 1.056644, 2.126616], [1.690767, 4.182919, 3.018807], [3.049546, 2.168402, 4.323039], [0.929171, 0.514046, 13.985958], [4.131552, 3.735503, 12.790323], [2.527797, 1.544687, 11.900978], [2.5225, 4.736686, 10.748105], [0.854089, 2.612419, 9.708993], [2.490872, 0.505198, 8.704622], [2.50759, 3.67285, 7.587442], [0.850974, 1.576148, 6.725119], [3.979168, 4.726195, 5.423565], [3.579345, 8.316884, 15.120519], [4.914414, 6.256559, 16.364312], [4.89919, 9.443306, 17.311346], [3.315185, 7.347098, 18.380229], [1.652293, 5.246304, 19.401672], [4.937974, 8.340139, 1.053699], [3.297534, 6.312047, 2.156653], [3.360774, 9.383947, 3.084756], [4.843499, 7.33114, 4.304825], [2.607059, 5.793694, 13.956131], [5.852587, 8.816924, 12.707963], [4.138965, 6.785296, 11.838579], [4.151756, 9.947151, 10.765484], [2.498953, 7.851308, 9.713725], [4.132167, 5.730241, 8.68597], [4.127135, 8.918367, 7.579107], [2.540979, 6.772942, 6.649416], [5.617418, 9.979837, 5.407298], [5.383722, 3.026606, 15.039983], [6.604911, 1.037422, 16.398207], [6.629446, 4.189429, 17.258176], [4.951587, 2.132332, 18.349717], [3.301955, 0.016448, 19.400502], [6.608969, 3.116815, 1.043011], [4.947519, 1.072937, 2.150244], [4.98394, 4.191288, 3.023679], [6.339261, 2.191358, 4.343317], [4.549169, 0.360688, 14.036311], [7.409126, 3.692089, 12.70022], [5.773814, 1.581639, 11.840746], [5.776826, 4.701498, 10.70986], [4.134266, 2.604901, 9.729772], [5.782671, 0.492608, 8.685329], [5.802129, 3.661948, 7.599419], [4.178009, 1.550327, 6.671812], [7.124269, 4.807187, 5.361666], [6.663464, 8.426634, 15.20564], [8.222847, 6.32658, 16.329668], [8.275218, 9.392057, 17.279086], [6.613264, 7.352857, 18.359595], [4.961224, 5.229296, 19.387085], [8.255678, 8.343017, 1.030665], [6.637689, 6.27922, 2.124961], [6.640737, 9.408503, 3.017696], [8.00866, 7.398409, 4.320754], [6.120964, 5.75261, 14.007526], [9.005396, 8.830817, 12.734604], [7.463901, 6.73043, 11.679268], [7.473169, 9.980258, 10.725719], [5.79273, 7.851821, 9.687475], [7.445151, 5.717228, 8.644931], [7.461264, 8.896267, 7.59399], [5.82386, 6.796529, 6.718895], [8.921553, 9.967026, 5.422921], [8.516895, 3.116788, 15.053033], [9.891274, 1.085994, 16.394689], [9.888099, 4.210071, 17.288464], [8.272378, 2.134922, 18.384413], [6.60384, 0.017706, 19.409973], [9.907792, 3.116538, 1.044444], [8.258446, 1.087436, 2.155646], [8.319175, 4.158457, 3.064282], [9.785274, 2.116246, 4.308484], [7.642139, 0.485581, 13.981551], [0.808203, 3.681926, 12.679268], [9.085208, 1.56612, 11.811588], [9.120061, 4.734618, 10.686228], [7.446214, 2.630695, 9.701855], [9.088727, 0.485666, 8.694202], [9.083151, 3.696595, 7.566404], [7.48644, 1.55034, 6.676566], [0.635501, 4.760406, 5.392256], [0.246673, 8.308402, 15.087825], [1.630911, 6.285684, 16.380939], [1.669751, 9.410664, 17.262828], [0.001631, 7.361108, 18.364645], [8.264493, 5.23816, 19.40006], [1.655128, 8.347133, 1.051664], [9.909212, 6.297776, 2.149902], [0.019345, 9.426587, 3.02287], [1.353281, 7.434738, 4.344156], [9.395082, 5.707345, 14.000989], [2.438962, 8.89864, 12.777017], [0.840648, 6.8019, 11.800263], [0.844573, 9.951285, 10.76799], [9.131288, 7.856665, 9.659638], [0.844537, 5.725964, 8.660493], [0.863385, 8.886182, 7.588903], [9.139421, 6.785432, 6.666645], [2.168857, 10.049663, 5.388217]]}}, {"cell": "clean Σ5(210) tilt boundary", "k_mesh": [3, 5, 2], "energy_eV": -835308.8032134116, "stress_GPa": [[0.7953, 0.0157, -0.1755], [0.0157, 1.0416, 0.3076], [-0.1755, 0.3076, 0.9779]], "total_site_moment_bohr_magnetons": 0.0, "start_made_by": "relaxation in the learned potential PET-OMat", "start_angstrom": {"symbols": ["Ta", "Ta", "Ta", "Ta", "Ta", "Ta", "Ta", "Ta", "Ta", "Ta", "Ta", "Ta", "Ta", "Ta", "Ta", "Ta", "Ta", "Ta", "Ta", "Ta", "Ta", "Ta", "Ta", "Ta", "Ta", "Ta", "Ta", "Ta", "Ta", "Ta", "Ta", "Ta", "Ta", "Ta", "Ta", "Ta", "Ta", "Ta", "Ta", "Ta", "Ta", "Ta", "Ta", "Ta", "Ta", "Ta", "Ta", "Ta", "Ta", "Ta", "Ta", "Ta", "Ta", "Ta", "Ta", "Ta", "Ta", "Ta", "Ta", "Ta", "Ta", "Ta", "Ta", "Ta", "Ta", "Ta", "Ta", "Ta", "Ta", "Ta", "Ta", "Ta", "Ta", "Ta", "Ta", "Ta", "Ta", "Ta", "Ta", "Ta", "Ta", "Ta", "Ta", "Ta"], "cell": [[9.9156, 0.0, 0.0], [0.0, 7.390652, -0.0], [-0.110173, -1.354953, 21.16825]], "positions": [[2.331821, 5.720113, 16.46456], [0.707757, 3.437848, 17.27122], [2.367544, 1.198331, 17.72173], [0.707716, -0.966713, 18.577754], [2.358245, 4.180233, 19.387665], [0.709623, 1.94522, 20.054784], [2.362654, -0.242961, 20.779695], [0.817582, 6.259807, 0.418793], [2.470614, 4.071626, 1.143704], [0.821991, 1.836613, 1.810823], [2.47252, 6.983559, 2.620734], [0.812692, 4.818515, 3.476759], [2.47248, 2.578999, 3.927269], [0.848415, 0.296733, 4.733928], [2.388651, 2.924441, 15.149951], [0.732901, 0.554519, 15.19056], [2.448808, 5.698879, 13.828199], [0.764346, 3.420771, 13.027837], [2.407358, 1.151519, 12.613244], [0.765947, 6.351472, 11.695096], [2.420421, 4.150055, 10.894097], [0.759815, 1.866792, 10.304392], [2.41429, -0.334626, 9.503392], [0.772878, 4.865328, 8.585244], [2.41589, 2.596075, 8.170651], [0.731429, 0.317967, 7.370289], [2.447335, 5.462327, 6.007928], [0.791585, 3.092405, 6.048538], [5.637021, 5.720113, 16.46456], [4.012957, 3.437848, 17.27122], [5.672744, 1.198331, 17.72173], [4.012916, -0.966713, 18.577754], [5.663445, 4.180233, 19.387665], [4.014823, 1.94522, 20.054784], [5.667854, -0.242961, 20.779695], [4.122782, 6.259807, 0.418793], [5.775814, 4.071626, 1.143704], [4.127191, 1.836613, 1.810823], [5.77772, 6.983559, 2.620734], [4.117892, 4.818515, 3.476759], [5.77768, 2.578999, 3.927269], [4.153615, 0.296733, 4.733928], [5.693851, 2.924441, 15.149951], [4.038101, 0.554519, 15.19056], [5.754008, 5.698879, 13.828199], [4.069546, 3.420771, 13.027837], [5.712558, 1.151519, 12.613244], [4.071147, 6.351472, 11.695096], [5.725621, 4.150055, 10.894097], [4.065015, 1.866792, 10.304392], [5.71949, -0.334626, 9.503392], [4.078078, 4.865328, 8.585244], [5.72109, 2.596075, 8.170651], [4.036629, 0.317967, 7.370289], [5.752535, 5.462327, 6.007928], [4.096785, 3.092405, 6.048538], [8.942221, 5.720113, 16.46456], [7.318157, 3.437848, 17.27122], [8.977944, 1.198331, 17.72173], [7.318116, -0.966713, 18.577754], [8.968645, 4.180233, 19.387665], [7.320023, 1.94522, 20.054784], [8.973054, -0.242961, 20.779695], [7.427982, 6.259807, 0.418793], [9.081014, 4.071626, 1.143704], [7.432391, 1.836613, 1.810823], [9.08292, 6.983559, 2.620734], [7.423092, 4.818515, 3.476759], [9.08288, 2.578999, 3.927269], [7.458815, 0.296733, 4.733928], [8.999051, 2.924441, 15.149951], [7.343301, 0.554519, 15.19056], [9.059208, 5.698879, 13.828199], [7.374746, 3.420771, 13.027837], [9.017758, 1.151519, 12.613244], [7.376347, 6.351472, 11.695096], [9.030821, 4.150055, 10.894097], [7.370215, 1.866792, 10.304392], [9.02469, -0.334626, 9.503392], [7.383278, 4.865328, 8.585244], [9.02629, 2.596075, 8.170651], [7.341829, 0.317967, 7.370289], [9.057735, 5.462327, 6.007928], [7.401985, 3.092405, 6.048538]]}, "relaxed_by_dft_angstrom": {"symbols": ["Ta", "Ta", "Ta", "Ta", "Ta", "Ta", "Ta", "Ta", "Ta", "Ta", "Ta", "Ta", "Ta", "Ta", "Ta", "Ta", "Ta", "Ta", "Ta", "Ta", "Ta", "Ta", "Ta", "Ta", "Ta", "Ta", "Ta", "Ta", "Ta", "Ta", "Ta", "Ta", "Ta", "Ta", "Ta", "Ta", "Ta", "Ta", "Ta", "Ta", "Ta", "Ta", "Ta", "Ta", "Ta", "Ta", "Ta", "Ta", "Ta", "Ta", "Ta", "Ta", "Ta", "Ta", "Ta", "Ta", "Ta", "Ta", "Ta", "Ta", "Ta", "Ta", "Ta", "Ta", "Ta", "Ta", "Ta", "Ta", "Ta", "Ta", "Ta", "Ta", "Ta", "Ta", "Ta", "Ta", "Ta", "Ta", "Ta", "Ta", "Ta", "Ta", "Ta", "Ta"], "cell": [[9.9156, 0.0, 0.0], [0.0, 7.390652, 0.0], [-0.110173, -1.354953, 21.16825]], "positions": [[2.364726, 5.75536, 16.463257], [0.719216, 3.47511, 17.212908], [2.372584, 1.212873, 17.732911], [0.716067, -0.950375, 18.573926], [2.365039, 4.183487, 19.363281], [0.711628, 1.952813, 20.061091], [2.363083, -0.239271, 20.784407], [0.817154, 6.256117, 0.414081], [2.468608, 4.064034, 1.137398], [0.815198, 1.833359, 1.835207], [2.464169, 6.967221, 2.624562], [0.807653, 4.803973, 3.465577], [2.461021, 2.541736, 3.985581], [0.815511, 0.261486, 4.735232], [2.391079, 2.833322, 15.153283], [0.73687, 0.506057, 15.173899], [2.424393, 5.732761, 13.83112], [0.758031, 3.450797, 13.090516], [2.407962, 1.176406, 12.5863], [0.762352, 6.370511, 11.702015], [2.417459, 4.134384, 10.928939], [0.762777, 1.882463, 10.269549], [2.417885, -0.353665, 9.496474], [0.772275, 4.84044, 8.612188], [2.422205, 2.56605, 8.107973], [0.755844, 0.284086, 7.367368], [2.443366, 5.51079, 6.024589], [0.789157, 3.183525, 6.045205], [5.669926, 5.75536, 16.463257], [4.024416, 3.47511, 17.212908], [5.677784, 1.212873, 17.732911], [4.021267, -0.950375, 18.573926], [5.670239, 4.183487, 19.363281], [4.016828, 1.952813, 20.061091], [5.668283, -0.239271, 20.784407], [4.122354, 6.256117, 0.414081], [5.773808, 4.064034, 1.137398], [4.120398, 1.833359, 1.835207], [5.769369, 6.967221, 2.624562], [4.112853, 4.803973, 3.465577], [5.766221, 2.541736, 3.985581], [4.120711, 0.261486, 4.735232], [5.696279, 2.833322, 15.153283], [4.04207, 0.506057, 15.173899], [5.729593, 5.732761, 13.83112], [4.063231, 3.450797, 13.090516], [5.713162, 1.176406, 12.5863], [4.067552, 6.370511, 11.702015], [5.722659, 4.134384, 10.928939], [4.067977, 1.882463, 10.269549], [5.723085, -0.353665, 9.496474], [4.077475, 4.84044, 8.612188], [5.727405, 2.56605, 8.107973], [4.061044, 0.284086, 7.367368], [5.748566, 5.51079, 6.024589], [4.094357, 3.183525, 6.045205], [8.975126, 5.75536, 16.463257], [7.329616, 3.47511, 17.212908], [8.982984, 1.212873, 17.732911], [7.326467, -0.950375, 18.573926], [8.975439, 4.183487, 19.363281], [7.322028, 1.952813, 20.061091], [8.973483, -0.239271, 20.784407], [7.427554, 6.256117, 0.414081], [9.079008, 4.064034, 1.137398], [7.425598, 1.833359, 1.835207], [9.074569, 6.967221, 2.624562], [7.418053, 4.803973, 3.465577], [9.071421, 2.541736, 3.985581], [7.425911, 0.261486, 4.735232], [9.001479, 2.833322, 15.153283], [7.34727, 0.506057, 15.173899], [9.034793, 5.732761, 13.83112], [7.368431, 3.450797, 13.090516], [9.018362, 1.176406, 12.5863], [7.372752, 6.370511, 11.702015], [9.027859, 4.134384, 10.928939], [7.373177, 1.882463, 10.269549], [9.028285, -0.353665, 9.496474], [7.382675, 4.84044, 8.612188], [9.032605, 2.56605, 8.107973], [7.366244, 0.284086, 7.367368], [9.053766, 5.51079, 6.024589], [7.399557, 3.183525, 6.045205]]}}, {"cell": "Σ5(210) tilt boundary with one Pd", "site": "in place of one Ta, 0.2 Å from site 3, with like sites only 2.63 Å apart, 12 neighbours at 2.59–3.25 Å and the next at 4.32", "energy_from_the_grain_eV": -0.404, "k_mesh": [3, 5, 2], "energy_eV": -832351.3814298298, "stress_GPa": [[1.2772, -0.0001, -0.223], [-0.0001, 1.6228, 0.2737], [-0.223, 0.2737, 1.386]], "total_site_moment_bohr_magnetons": 0.0, "start_made_by": "relaxation in the learned potential PET-OMat", "start_angstrom": {"symbols": ["Ta", "Ta", "Ta", "Ta", "Ta", "Ta", "Ta", "Ta", "Ta", "Ta", "Ta", "Ta", "Ta", "Ta", "Ta", "Ta", "Ta", "Ta", "Ta", "Ta", "Ta", "Ta", "Ta", "Ta", "Ta", "Ta", "Ta", "Ta", "Ta", "Ta", "Ta", "Ta", "Ta", "Ta", "Ta", "Ta", "Ta", "Ta", "Ta", "Ta", "Ta", "Ta", "Ta", "Ta", "Ta", "Ta", "Ta", "Ta", "Ta", "Ta", "Ta", "Ta", "Ta", "Ta", "Ta", "Ta", "Ta", "Ta", "Ta", "Ta", "Ta", "Ta", "Ta", "Ta", "Ta", "Ta", "Ta", "Ta", "Ta", "Pd", "Ta", "Ta", "Ta", "Ta", "Ta", "Ta", "Ta", "Ta", "Ta", "Ta", "Ta", "Ta", "Ta", "Ta"], "cell": [[9.9156, 0.0, 0.0], [0.0, 7.390652, 0.0], [-0.110173, -1.354953, 21.16825]], "positions": [[2.349872, 5.761997, 16.464908], [0.713279, 3.481752, 17.217902], [2.367685, 1.220035, 17.744709], [0.706111, -0.94216, 18.584005], [2.354643, 4.188601, 19.373467], [0.701389, 1.960996, 20.079219], [2.351373, -0.227818, 20.796699], [0.812223, 6.259699, 0.421864], [2.456085, 4.067653, 1.160735], [0.798028, 1.840161, 1.864151], [2.447778, 6.966194, 2.658517], [0.784969, 4.814037, 3.485582], [2.443797, 2.501081, 4.018603], [0.717363, 0.211688, 4.762825], [2.397682, 2.83914, 15.159257], [0.740664, 0.51075, 15.18742], [2.45585, 5.734465, 13.830384], [0.774792, 3.444554, 13.091764], [2.423548, 1.165102, 12.59339], [0.77567, 6.359213, 11.692527], [2.437479, 4.117534, 10.939133], [0.783043, 1.860392, 10.272856], [2.441395, -0.36689, 9.503833], [0.792618, 4.825986, 8.630989], [2.447666, 2.56781, 8.1092], [0.821689, 0.279619, 7.384434], [2.444812, 5.517918, 6.025135], [0.775978, 3.179368, 6.050714], [5.655104, 5.762196, 16.463246], [4.019, 3.481997, 17.218567], [5.671876, 1.2208, 17.745129], [4.013588, -0.941832, 18.584074], [5.658874, 4.188234, 19.367803], [4.006791, 1.961096, 20.07891], [5.654381, -0.234419, 20.803966], [4.102761, 6.259937, 0.421669], [5.761754, 4.082934, 1.177615], [4.103326, 1.840013, 1.863851], [5.744431, 6.977081, 2.585546], [4.113893, 4.815672, 3.484724], [5.762552, 2.529867, 3.998836], [4.136237, 0.212951, 4.761177], [5.705219, 2.841597, 15.157703], [4.04735, 0.510869, 15.189133], [5.762372, 5.737171, 13.827386], [4.083396, 3.445202, 13.091532], [5.73386, 1.16656, 12.587364], [4.093766, 6.359233, 11.691819], [5.741867, 4.116905, 10.925079], [4.094128, 1.860722, 10.272586], [5.764215, -0.368271, 9.448262], [4.08819, 4.82692, 8.631601], [5.757403, 2.542228, 8.101502], [4.095468, 0.283852, 7.379721], [5.728987, 5.520503, 6.150527], [4.116554, 3.181575, 6.049506], [8.960667, 5.761962, 16.463362], [7.323873, 3.481257, 17.223074], [8.979127, 1.220712, 17.744812], [7.317567, -0.941382, 18.579493], [8.966742, 4.188268, 19.367627], [7.311988, 1.964731, 20.06993], [8.963949, -0.234698, 20.803893], [7.415658, 6.266671, 0.423615], [9.066629, 4.082474, 1.177808], [7.409855, 1.86355, 1.818332], [9.068476, 6.975602, 2.585474], [7.409163, 4.817787, 3.503558], [9.039511, 2.526133, 4.002895], [7.381376, 0.310863, 4.602951], [9.004561, 2.840915, 15.157422], [7.35141, 0.510636, 15.195125], [9.064604, 5.735713, 13.827966], [7.386829, 3.449617, 13.086723], [9.028365, 1.166399, 12.587232], [7.39218, 6.35774, 11.675055], [9.048861, 4.116542, 10.925455], [7.396146, 1.859459, 10.26069], [9.032566, -0.367857, 9.450504], [7.398485, 4.852378, 8.61482], [9.052456, 2.542147, 8.100289], [7.419341, 0.325381, 7.189576], [9.073635, 5.519288, 6.145103], [7.40056, 3.260451, 6.072592]]}, "relaxed_by_dft_angstrom": {"symbols": ["Ta", "Ta", "Ta", "Ta", "Ta", "Ta", "Ta", "Ta", "Ta", "Ta", "Ta", "Ta", "Ta", "Ta", "Ta", "Ta", "Ta", "Ta", "Ta", "Ta", "Ta", "Ta", "Ta", "Ta", "Ta", "Ta", "Ta", "Ta", "Ta", "Ta", "Ta", "Ta", "Ta", "Ta", "Ta", "Ta", "Ta", "Ta", "Ta", "Ta", "Ta", "Ta", "Ta", "Ta", "Ta", "Ta", "Ta", "Ta", "Ta", "Ta", "Ta", "Ta", "Ta", "Ta", "Ta", "Ta", "Ta", "Ta", "Ta", "Ta", "Ta", "Ta", "Ta", "Ta", "Ta", "Ta", "Ta", "Ta", "Ta", "Pd", "Ta", "Ta", "Ta", "Ta", "Ta", "Ta", "Ta", "Ta", "Ta", "Ta", "Ta", "Ta", "Ta", "Ta"], "cell": [[9.9156, 0.0, 0.0], [0.0, 7.390652, 0.0], [-0.110173, -1.354953, 21.16825]], "positions": [[2.366978, 5.752232, 16.466023], [0.721103, 3.469823, 17.222451], [2.374524, 1.208494, 17.738014], [0.718281, -0.959048, 18.587944], [2.365389, 4.171039, 19.37763], [0.712325, 1.944059, 20.077528], [2.362373, -0.243224, 20.80194], [0.827194, 6.246302, 0.424064], [2.467012, 4.052085, 1.164989], [0.806932, 1.822655, 1.862902], [2.461224, 6.952207, 2.662223], [0.799964, 4.801358, 3.483797], [2.455787, 2.499568, 4.019739], [0.736447, 0.225423, 4.777416], [2.393699, 2.832766, 15.163322], [0.73988, 0.511066, 15.156274], [2.42124, 5.734515, 13.833478], [0.758808, 3.458553, 13.100581], [2.413705, 1.19058, 12.584895], [0.7593, 6.388055, 11.70691], [2.422334, 4.147453, 10.943624], [0.769558, 1.892951, 10.275527], [2.426879, -0.344033, 9.51481], [0.775359, 4.844942, 8.628105], [2.433072, 2.585402, 8.122745], [0.79024, 0.28337, 7.389775], [2.444036, 5.495683, 6.031412], [0.778365, 3.14483, 6.053022], [5.673884, 5.753609, 16.468282], [4.02744, 3.47024, 17.222648], [5.676736, 1.206155, 17.738605], [4.021171, -0.958976, 18.588349], [5.666762, 4.177407, 19.375889], [4.016176, 1.944133, 20.07785], [5.664515, -0.247519, 20.805133], [4.110959, 6.246889, 0.424694], [5.771323, 4.068581, 1.168073], [4.122495, 1.822518, 1.863559], [5.750719, 6.965503, 2.592944], [4.11739, 4.803092, 3.484766], [5.7728, 2.54139, 3.979432], [4.1749, 0.229774, 4.776575], [5.705043, 2.841716, 15.162393], [4.048463, 0.511518, 15.156502], [5.725577, 5.744221, 13.829598], [4.068277, 3.45897, 13.100838], [5.722233, 1.191433, 12.582966], [4.078698, 6.387703, 11.706695], [5.728277, 4.150044, 10.932819], [4.079073, 1.89299, 10.276019], [5.755014, -0.335213, 9.462486], [4.085802, 4.845042, 8.628212], [5.735201, 2.579826, 8.127926], [4.073611, 0.282972, 7.386548], [5.735999, 5.480009, 6.099622], [4.111216, 3.143615, 6.051503], [8.975704, 5.753098, 16.468122], [7.332202, 3.467748, 17.235129], [8.987082, 1.206041, 17.738608], [7.32729, -0.956009, 18.586235], [8.979688, 4.177668, 19.37502], [7.321672, 1.957777, 20.063963], [8.976222, -0.247455, 20.804207], [7.426444, 6.261142, 0.431863], [9.078913, 4.067386, 1.166957], [7.423573, 1.851179, 1.806709], [9.091444, 6.963786, 2.589565], [7.41824, 4.797329, 3.486068], [9.054974, 2.537366, 3.981666], [7.416162, 0.313051, 4.592864], [8.998442, 2.840524, 15.161879], [7.351754, 0.510831, 15.157201], [9.032981, 5.74276, 13.829989], [7.371446, 3.465169, 13.097261], [9.020677, 1.191608, 12.582184], [7.377048, 6.390772, 11.68586], [9.032312, 4.150248, 10.932794], [7.382479, 1.892368, 10.265254], [9.012814, -0.334668, 9.462223], [7.38799, 4.884239, 8.598373], [9.046156, 2.579545, 8.127652], [7.386804, 0.345913, 7.177847], [9.065524, 5.481089, 6.095678], [7.401608, 3.175957, 6.075189]]}}, {"cell": "Σ5(210) tilt boundary with one Pd", "site": "in place of one Ta, 0.0 Å from site 2, 12 neighbours at 2.69–3.26 Å and the next at 4.39", "energy_from_the_grain_eV": -0.388, "k_mesh": [3, 5, 2], "energy_eV": -832351.3644137757, "stress_GPa": [[1.4018, 0.0033, -0.2093], [0.0033, 1.4247, 0.2988], [-0.2093, 0.2988, 1.4567]], "total_site_moment_bohr_magnetons": 0.0, "start_made_by": "relaxation in the learned potential PET-OMat", "start_angstrom": {"symbols": ["Ta", "Ta", "Ta", "Ta", "Ta", "Ta", "Ta", "Ta", "Ta", "Ta", "Ta", "Ta", "Ta", "Ta", "Ta", "Ta", "Ta", "Ta", "Ta", "Ta", "Ta", "Ta", "Ta", "Ta", "Ta", "Ta", "Ta", "Pd", "Ta", "Ta", "Ta", "Ta", "Ta", "Ta", "Ta", "Ta", "Ta", "Ta", "Ta", "Ta", "Ta", "Ta", "Ta", "Ta", "Ta", "Ta", "Ta", "Ta", "Ta", "Ta", "Ta", "Ta", "Ta", "Ta", "Ta", "Ta", "Ta", "Ta", "Ta", "Ta", "Ta", "Ta", "Ta", "Ta", "Ta", "Ta", "Ta", "Ta", "Ta", "Ta", "Ta", "Ta", "Ta", "Ta", "Ta", "Ta", "Ta", "Ta", "Ta", "Ta", "Ta", "Ta", "Ta", "Ta"], "cell": [[9.9156, 0.0, 0.0], [0.0, 7.390652, 0.0], [-0.110173, -1.354953, 21.16825]], "positions": [[2.346765, 5.757865, 16.465714], [0.713008, 3.474506, 17.220751], [2.366772, 1.210361, 17.741271], [0.706975, -0.955273, 18.591099], [2.354811, 4.180645, 19.375638], [0.701867, 1.950076, 20.075413], [2.353076, -0.242178, 20.797652], [0.805435, 6.255963, 0.424618], [2.455348, 4.054281, 1.165067], [0.799525, 1.836622, 1.875898], [2.449505, 6.968332, 2.644268], [0.797664, 4.82002, 3.454474], [2.424022, 2.531381, 4.0266], [0.778864, 0.230724, 4.735731], [2.396693, 2.841125, 15.15752], [0.742373, 0.513398, 15.165515], [2.453652, 5.736259, 13.830258], [0.775687, 3.445621, 13.087654], [2.424745, 1.173418, 12.584469], [0.781282, 6.367378, 11.694601], [2.435803, 4.117031, 10.917748], [0.785532, 1.880597, 10.237024], [2.439937, -0.360674, 9.475233], [0.786573, 4.852743, 8.638774], [2.422531, 2.557779, 8.075036], [0.803857, 0.254902, 7.367555], [2.448815, 5.575715, 6.052241], [0.791816, 3.27646, 6.050418], [5.653072, 5.75398, 16.465011], [4.017746, 3.473576, 17.221111], [5.673042, 1.210513, 17.741046], [4.012569, -0.953497, 18.583998], [5.660115, 4.179183, 19.376406], [4.004709, 1.947999, 20.07507], [5.656909, -0.241988, 20.800346], [4.108843, 6.252431, 0.429344], [5.762028, 4.058863, 1.146445], [4.105248, 1.832735, 1.85777], [5.754087, 6.958586, 2.633527], [4.083431, 4.785441, 3.478999], [5.750908, 2.549202, 4.018133], [4.086207, 0.283801, 4.736932], [5.701999, 2.83617, 15.159348], [4.046253, 0.508774, 15.178122], [5.760033, 5.731963, 13.829104], [4.080095, 3.446284, 13.089609], [5.727985, 1.171015, 12.583207], [4.085127, 6.362219, 11.690088], [5.741918, 4.119265, 10.933966], [4.090461, 1.87365, 10.257045], [5.745235, -0.368176, 9.487087], [4.075135, 4.814755, 8.619245], [5.750953, 2.573166, 8.085034], [4.108623, 0.312576, 7.368587], [5.751392, 5.513487, 6.047921], [4.073884, 3.22666, 6.05099], [8.959136, 5.756284, 16.465614], [7.323719, 3.473299, 17.221218], [8.979436, 1.209882, 17.740982], [7.31695, -0.953813, 18.584338], [8.965222, 4.180391, 19.37565], [7.3146, 1.94779, 20.07515], [8.961263, -0.242441, 20.797778], [7.417866, 6.252288, 0.42942], [9.068618, 4.054128, 1.165509], [7.409944, 1.832704, 1.858403], [9.05879, 6.967917, 2.644943], [7.428456, 4.784707, 3.478416], [9.077137, 2.530662, 4.027443], [7.384795, 0.286166, 4.737671], [9.006955, 2.840229, 15.15774], [7.352711, 0.508232, 15.176676], [9.065708, 5.734244, 13.830497], [7.387385, 3.444958, 13.088883], [9.031959, 1.172623, 12.583987], [7.392728, 6.362202, 11.690669], [9.048356, 4.11716, 10.917525], [7.395039, 1.873548, 10.257765], [9.050571, -0.360247, 9.476629], [7.415569, 4.815142, 8.618441], [9.079503, 2.556629, 8.077022], [7.416221, 0.310382, 7.369484], [9.052527, 5.574755, 6.04709], [7.427279, 3.22564, 6.05172]]}, "relaxed_by_dft_angstrom": {"symbols": ["Ta", "Ta", "Ta", "Ta", "Ta", "Ta", "Ta", "Ta", "Ta", "Ta", "Ta", "Ta", "Ta", "Ta", "Ta", "Ta", "Ta", "Ta", "Ta", "Ta", "Ta", "Ta", "Ta", "Ta", "Ta", "Ta", "Ta", "Pd", "Ta", "Ta", "Ta", "Ta", "Ta", "Ta", "Ta", "Ta", "Ta", "Ta", "Ta", "Ta", "Ta", "Ta", "Ta", "Ta", "Ta", "Ta", "Ta", "Ta", "Ta", "Ta", "Ta", "Ta", "Ta", "Ta", "Ta", "Ta", "Ta", "Ta", "Ta", "Ta", "Ta", "Ta", "Ta", "Ta", "Ta", "Ta", "Ta", "Ta", "Ta", "Ta", "Ta", "Ta", "Ta", "Ta", "Ta", "Ta", "Ta", "Ta", "Ta", "Ta", "Ta", "Ta", "Ta", "Ta"], "cell": [[9.9156, 0.0, 0.0], [0.0, 7.390652, 0.0], [-0.110173, -1.354953, 21.16825]], "positions": [[2.362351, 5.752616, 16.469738], [0.720307, 3.470777, 17.218789], [2.372175, 1.208166, 17.740523], [0.715738, -0.960643, 18.592168], [2.364069, 4.178395, 19.372409], [0.709971, 1.953804, 20.074627], [2.364094, -0.238856, 20.794489], [0.815343, 6.265951, 0.418748], [2.464046, 4.058736, 1.165618], [0.811756, 1.834498, 1.865386], [2.465444, 6.977205, 2.632438], [0.805454, 4.817776, 3.434668], [2.443421, 2.54742, 3.993304], [0.808755, 0.236155, 4.734823], [2.391799, 2.832776, 15.155694], [0.742156, 0.500889, 15.134058], [2.428875, 5.726046, 13.834137], [0.763086, 3.441811, 13.083825], [2.420326, 1.173179, 12.581071], [0.767828, 6.37954, 11.712185], [2.422151, 4.126074, 10.917151], [0.772499, 1.883428, 10.242757], [2.429234, -0.34978, 9.49984], [0.778881, 4.852419, 8.650819], [2.417962, 2.570194, 8.104436], [0.773741, 0.251797, 7.37564], [2.431325, 5.521935, 6.041458], [0.791869, 3.17457, 6.047603], [5.669447, 5.751073, 16.478758], [4.025493, 3.470597, 17.218156], [5.678655, 1.209982, 17.739914], [4.018893, -0.954877, 18.584616], [5.669177, 4.179776, 19.372761], [4.012067, 1.952788, 20.074476], [5.666845, -0.23747, 20.799322], [4.117284, 6.255529, 0.434077], [5.771168, 4.064506, 1.152956], [4.129706, 1.827389, 1.851565], [5.766267, 6.969028, 2.637041], [4.100533, 4.79973, 3.472534], [5.762143, 2.553539, 4.02539], [4.103557, 0.305248, 4.749871], [5.699794, 2.824008, 15.158855], [4.044913, 0.504393, 15.16647], [5.731171, 5.725422, 13.842126], [4.067858, 3.440596, 13.090369], [5.719553, 1.174587, 12.579551], [4.074693, 6.363365, 11.698145], [5.72942, 4.128886, 10.930056], [4.090278, 1.876826, 10.2598], [5.732627, -0.359707, 9.496355], [4.071334, 4.827317, 8.620961], [5.73758, 2.57772, 8.081962], [4.07582, 0.319474, 7.374152], [5.749992, 5.523075, 6.045734], [4.050261, 3.223, 6.051542], [8.976383, 5.752491, 16.47015], [7.331111, 3.47069, 17.218304], [8.984748, 1.20763, 17.740122], [7.328023, -0.955135, 18.585196], [8.974289, 4.178171, 19.372624], [7.323961, 1.952341, 20.074032], [8.96935, -0.239126, 20.794422], [7.42828, 6.255231, 0.433559], [9.078351, 4.058672, 1.16604], [7.410104, 1.827687, 1.85172], [9.06752, 6.977985, 2.632231], [7.426443, 4.798938, 3.472309], [9.081866, 2.548082, 3.994105], [7.424774, 0.304115, 4.746988], [9.007031, 2.832315, 15.155168], [7.353239, 0.503662, 15.163541], [9.032792, 5.723328, 13.834561], [7.373223, 3.439674, 13.089059], [9.020111, 1.172978, 12.58053], [7.377406, 6.363586, 11.698423], [9.036682, 4.126302, 10.917529], [7.369551, 1.876713, 10.260077], [9.034557, -0.35056, 9.499415], [7.401885, 4.828098, 8.620531], [9.056023, 2.568827, 8.10495], [7.391937, 0.320879, 7.370959], [9.069459, 5.522811, 6.045592], [7.449106, 3.224107, 6.050339]]}}, {"cell": "Σ5(210) tilt boundary with one Pd", "site": "in place of one Ta, 0.2 Å from site 3, with like sites only 2.63 Å apart, 12 neighbours at 2.58–3.24 Å and the next at 4.32", "energy_from_the_grain_eV": -0.351, "k_mesh": [3, 5, 2], "energy_eV": -832351.3289753367, "stress_GPa": [[1.2613, -0.001, -0.2131], [-0.001, 1.6643, 0.3733], [-0.2131, 0.3733, 1.3635]], "total_site_moment_bohr_magnetons": 0.0, "start_made_by": "relaxation in the learned potential PET-OMat", "start_angstrom": {"symbols": ["Ta", "Ta", "Ta", "Ta", "Ta", "Ta", "Ta", "Ta", "Ta", "Ta", "Ta", "Ta", "Ta", "Ta", "Ta", "Ta", "Ta", "Ta", "Ta", "Ta", "Ta", "Ta", "Ta", "Ta", "Ta", "Pd", "Ta", "Ta", "Ta", "Ta", "Ta", "Ta", "Ta", "Ta", "Ta", "Ta", "Ta", "Ta", "Ta", "Ta", "Ta", "Ta", "Ta", "Ta", "Ta", "Ta", "Ta", "Ta", "Ta", "Ta", "Ta", "Ta", "Ta", "Ta", "Ta", "Ta", "Ta", "Ta", "Ta", "Ta", "Ta", "Ta", "Ta", "Ta", "Ta", "Ta", "Ta", "Ta", "Ta", "Ta", "Ta", "Ta", "Ta", "Ta", "Ta", "Ta", "Ta", "Ta", "Ta", "Ta", "Ta", "Ta", "Ta", "Ta"], "cell": [[9.9156, 0.0, 0.0], [0.0, 7.390652, 0.0], [-0.110173, -1.354953, 21.16825]], "positions": [[2.344325, 5.757003, 16.46739], [0.710456, 3.475043, 17.219366], [2.365457, 1.212771, 17.737147], [0.704724, -0.951686, 18.58661], [2.35265, 4.182335, 19.373927], [0.698968, 1.954011, 20.071667], [2.346403, -0.239948, 20.799125], [0.802383, 6.256957, 0.436206], [2.452015, 4.065475, 1.156959], [0.795785, 1.82939, 1.856306], [2.422722, 6.975296, 2.663633], [0.795672, 4.832194, 3.488667], [2.435874, 2.52335, 4.001907], [0.768625, 0.304936, 4.920185], [2.398038, 2.840226, 15.154854], [0.743282, 0.511042, 15.169469], [2.45947, 5.726132, 13.838629], [0.779389, 3.449169, 13.08609], [2.431653, 1.171578, 12.577327], [0.785061, 6.3751, 11.696913], [2.441663, 4.144061, 10.907337], [0.789558, 1.898192, 10.303672], [2.454292, -0.359416, 9.525329], [0.790983, 4.848098, 8.593786], [2.434081, 2.553793, 8.10207], [0.814414, 0.340986, 7.501673], [2.467945, 5.520095, 5.981065], [0.790703, 3.263841, 6.024494], [5.650699, 5.755538, 16.464359], [4.016361, 3.474935, 17.21785], [5.671276, 1.211196, 17.736494], [4.009287, -0.952176, 18.581896], [5.657126, 4.182275, 19.372671], [4.001881, 1.95243, 20.069665], [5.653907, -0.24019, 20.789572], [4.100646, 6.257058, 0.42343], [5.758885, 4.066905, 1.140403], [4.099749, 1.831902, 1.84441], [5.750366, 6.97111, 2.612281], [4.104044, 4.807406, 3.465742], [5.746096, 2.55493, 3.994018], [4.088751, 0.261181, 4.720437], [5.701987, 2.838676, 15.154392], [4.049301, 0.508184, 15.165526], [5.765365, 5.727444, 13.830509], [4.084, 3.447088, 13.082674], [5.732283, 1.179721, 12.580868], [4.09543, 6.36966, 11.703396], [5.746377, 4.130964, 10.922773], [4.09204, 1.880544, 10.249438], [5.749337, -0.363879, 9.466736], [4.087153, 4.84042, 8.612513], [5.755347, 2.521857, 8.084978], [4.061949, 0.235681, 7.341329], [5.750295, 5.513768, 6.073429], [4.07765, 3.18037, 6.053828], [8.955713, 5.75715, 16.468373], [7.320478, 3.474391, 17.217982], [8.977331, 1.212547, 17.737262], [7.315379, -0.952428, 18.582346], [8.961941, 4.182262, 19.37414], [7.311586, 1.952477, 20.06997], [8.961587, -0.239906, 20.79919], [7.41983, 6.257147, 0.423384], [9.06564, 4.065857, 1.157183], [7.406971, 1.831888, 1.844324], [9.07848, 6.975791, 2.664317], [7.401966, 4.808089, 3.465461], [9.055966, 2.524642, 4.000738], [7.364832, 0.261628, 4.719466], [9.006257, 2.839824, 15.155021], [7.353315, 0.50867, 15.163577], [9.073544, 5.725871, 13.839122], [7.389792, 3.446655, 13.083064], [9.032215, 1.171488, 12.577307], [7.391671, 6.369626, 11.703191], [9.050556, 4.143772, 10.907875], [7.403246, 1.880482, 10.249075], [9.045822, -0.359797, 9.524821], [7.409848, 4.840486, 8.612838], [9.077367, 2.551818, 8.103617], [7.478459, 0.235597, 7.341835], [9.032373, 5.521403, 5.981064], [7.423053, 3.180754, 6.054417]]}, "relaxed_by_dft_angstrom": {"symbols": ["Ta", "Ta", "Ta", "Ta", "Ta", "Ta", "Ta", "Ta", "Ta", "Ta", "Ta", "Ta", "Ta", "Ta", "Ta", "Ta", "Ta", "Ta", "Ta", "Ta", "Ta", "Ta", "Ta", "Ta", "Ta", "Pd", "Ta", "Ta", "Ta", "Ta", "Ta", "Ta", "Ta", "Ta", "Ta", "Ta", "Ta", "Ta", "Ta", "Ta", "Ta", "Ta", "Ta", "Ta", "Ta", "Ta", "Ta", "Ta", "Ta", "Ta", "Ta", "Ta", "Ta", "Ta", "Ta", "Ta", "Ta", "Ta", "Ta", "Ta", "Ta", "Ta", "Ta", "Ta", "Ta", "Ta", "Ta", "Ta", "Ta", "Ta", "Ta", "Ta", "Ta", "Ta", "Ta", "Ta", "Ta", "Ta", "Ta", "Ta", "Ta", "Ta", "Ta", "Ta"], "cell": [[9.9156, 0.0, 0.0], [0.0, 7.390652, 0.0], [-0.110173, -1.354953, 21.16825]], "positions": [[2.363805, 5.779704, 16.480585], [0.722728, 3.492736, 17.207835], [2.374913, 1.231819, 17.731444], [0.717425, -0.934064, 18.589108], [2.365108, 4.198942, 19.37125], [0.712001, 1.977199, 20.064284], [2.359015, -0.217754, 20.793563], [0.816698, 6.28648, 0.440697], [2.465565, 4.093021, 1.154866], [0.813095, 1.85223, 1.839147], [2.438979, 7.003057, 2.668035], [0.807309, 4.857696, 3.496133], [2.461822, 2.563327, 3.964856], [0.809133, 0.330077, 4.947068], [2.404083, 2.824365, 15.154481], [0.741104, 0.501275, 15.141494], [2.434939, 5.695982, 13.850565], [0.760379, 3.431265, 13.103455], [2.415591, 1.151074, 12.565228], [0.765396, 6.354856, 11.70771], [2.417734, 4.125895, 10.923536], [0.769846, 1.880252, 10.302214], [2.446085, -0.375483, 9.540103], [0.775091, 4.824062, 8.601056], [2.422509, 2.564897, 8.123484], [0.775903, 0.325676, 7.525212], [2.458924, 5.467363, 5.996542], [0.791001, 3.146715, 6.023576], [5.672689, 5.781254, 16.470124], [4.026838, 3.496722, 17.21357], [5.679736, 1.231491, 17.731078], [4.024073, -0.934339, 18.585497], [5.671469, 4.198936, 19.367432], [4.014594, 1.97397, 20.064569], [5.667932, -0.215916, 20.78927], [4.112443, 6.28094, 0.419906], [5.773071, 4.090117, 1.142617], [4.116777, 1.850799, 1.830643], [5.767229, 6.988793, 2.613469], [4.109601, 4.823614, 3.472404], [5.762809, 2.568073, 3.973692], [4.122974, 0.268282, 4.732309], [5.698264, 2.843509, 15.152692], [4.049556, 0.508203, 15.143049], [5.727383, 5.702447, 13.831977], [4.068328, 3.412188, 13.076464], [5.7194, 1.154503, 12.572809], [4.076521, 6.34626, 11.70873], [5.727173, 4.112283, 10.91628], [4.06829, 1.861841, 10.248482], [5.729917, -0.386909, 9.465036], [4.072702, 4.825158, 8.614587], [5.736555, 2.517554, 8.086516], [4.006088, 0.239681, 7.339175], [5.749852, 5.487395, 6.082197], [4.084545, 3.128387, 6.046427], [8.985446, 5.780758, 16.481461], [7.333205, 3.497262, 17.21221], [8.984518, 1.23281, 17.732338], [7.325724, -0.933186, 18.584849], [8.976829, 4.199295, 19.370949], [7.324561, 1.974243, 20.064549], [8.97667, -0.217151, 20.793476], [7.436863, 6.281181, 0.41959], [9.080049, 4.093511, 1.154837], [7.425378, 1.850804, 1.830688], [9.097969, 7.003378, 2.668606], [7.419076, 4.824059, 3.472534], [9.063901, 2.56338, 3.964406], [7.406296, 0.267994, 4.727834], [8.995946, 2.823979, 15.154548], [7.347322, 0.508889, 15.151833], [9.017677, 5.696526, 13.850847], [7.368254, 3.412787, 13.077295], [9.020608, 1.150384, 12.567289], [7.370582, 6.344883, 11.707028], [9.035025, 4.124282, 10.924543], [7.388464, 1.861189, 10.249078], [9.011972, -0.376965, 9.540089], [7.398013, 4.823647, 8.615603], [9.050779, 2.558099, 8.121443], [7.456155, 0.236697, 7.337461], [9.044477, 5.471379, 5.999028], [7.41465, 3.131186, 6.045441]]}}, {"cell": "Σ5(210) tilt boundary with one Pd", "site": "interstitial, 10 neighbours at 2.54–3.21 Å and the next at 4.05", "energy_from_the_grain_eV": 0.113, "k_mesh": [3, 5, 2], "energy_eV": -842295.0496117556, "stress_GPa": [[-1.4443, 0.0037, -0.2148], [0.0037, -0.2169, -0.2986], [-0.2148, -0.2986, -1.5508]], "total_site_moment_bohr_magnetons": 0.0, "start_made_by": "relaxation in the learned potential PET-OMat", "start_angstrom": {"symbols": ["Ta", "Ta", "Ta", "Ta", "Ta", "Ta", "Ta", "Ta", "Ta", "Ta", "Ta", "Ta", "Ta", "Ta", "Ta", "Ta", "Ta", "Ta", "Ta", "Ta", "Ta", "Ta", "Ta", "Ta", "Ta", "Ta", "Ta", "Ta", "Ta", "Ta", "Ta", "Ta", "Ta", "Ta", "Ta", "Ta", "Ta", "Ta", "Ta", "Ta", "Ta", "Ta", "Ta", "Ta", "Ta", "Ta", "Ta", "Ta", "Ta", "Ta", "Ta", "Ta", "Ta", "Ta", "Ta", "Ta", "Ta", "Ta", "Ta", "Ta", "Ta", "Ta", "Ta", "Ta", "Ta", "Ta", "Ta", "Ta", "Ta", "Ta", "Ta", "Ta", "Ta", "Ta", "Ta", "Ta", "Ta", "Ta", "Ta", "Ta", "Ta", "Ta", "Ta", "Ta", "Pd"], "cell": [[9.9156, 0.0, 0.0], [0.0, 7.390652, 0.0], [-0.110173, -1.354953, 21.16825]], "positions": [[2.350411, 5.757892, 16.483811], [0.713338, 3.453576, 17.213943], [2.369921, 1.18425, 17.721433], [0.705834, -0.992311, 18.579118], [2.355894, 4.125129, 19.346111], [0.701568, 1.889453, 20.041332], [2.351238, -0.302993, 20.771483], [0.805255, 6.1688, 0.370556], [2.453674, 3.9664, 1.110066], [0.800849, 1.744465, 1.81461], [2.483371, 6.852805, 2.543649], [0.7858, 4.710642, 3.432362], [2.43448, 2.427023, 3.987624], [0.874482, 0.110578, 4.577666], [2.384862, 2.856266, 15.170716], [0.735907, 0.542965, 15.13919], [2.403509, 5.799983, 13.882913], [0.764649, 3.564007, 13.109808], [2.407226, 1.290445, 12.6317], [0.738606, 6.50692, 11.742878], [2.430192, 4.29227, 10.972176], [0.779546, 2.01748, 10.319283], [2.463473, -0.20476, 9.728548], [0.816499, 5.012861, 8.620548], [2.467217, 2.744045, 8.191365], [1.406726, 0.245819, 7.344092], [2.489566, 5.398722, 5.847017], [0.824296, 3.227519, 6.072486], [5.65838, 5.757492, 16.484662], [4.023614, 3.451148, 17.209377], [5.67762, 1.184426, 17.721381], [4.013418, -0.992471, 18.580837], [5.662982, 4.125371, 19.346097], [4.008127, 1.888207, 20.035529], [5.657794, -0.30303, 20.771591], [4.110085, 6.169732, 0.366871], [5.763643, 3.966303, 1.110186], [4.102531, 1.75352, 1.813416], [5.713983, 6.851727, 2.54268], [4.101086, 4.667302, 3.401782], [5.75141, 2.425548, 3.988525], [4.071028, 0.139578, 4.782692], [5.717392, 2.855158, 15.170663], [4.050449, 0.529798, 15.138058], [5.760986, 5.798421, 13.88399], [4.076149, 3.562399, 13.146737], [5.745081, 1.28998, 12.631881], [4.082509, 6.504013, 11.857996], [5.739764, 4.292383, 10.970715], [4.090829, 2.065521, 10.384192], [5.722801, -0.204229, 9.725236], [4.090203, 5.036881, 8.601933], [5.7321, 2.74756, 8.191136], [4.117848, 0.365775, 7.543434], [5.704114, 5.399521, 5.84799], [4.095694, 3.004933, 6.071772], [8.9636, 5.761273, 16.463709], [7.332041, 3.457488, 17.214063], [8.980696, 1.183323, 17.721928], [7.321389, -0.992236, 18.579199], [8.967314, 4.126652, 19.351406], [7.314588, 1.889398, 20.041411], [8.962195, -0.305847, 20.765668], [7.415709, 6.168557, 0.370289], [9.066328, 3.974782, 1.119691], [7.403734, 1.744273, 1.815259], [9.056737, 6.882458, 2.534487], [7.416455, 4.709531, 3.432322], [9.0517, 2.429541, 3.954372], [7.270193, 0.108731, 4.574503], [9.005815, 2.879028, 15.160346], [7.365491, 0.540484, 15.138382], [9.041088, 5.809291, 13.841251], [7.388677, 3.563976, 13.106209], [9.034069, 1.301056, 12.601068], [7.423671, 6.505692, 11.742906], [9.043654, 4.277857, 10.916745], [7.40067, 2.017226, 10.319774], [9.05013, -0.18784, 9.31305], [7.365479, 5.015244, 8.618914], [9.05498, 2.723259, 8.225059], [6.828568, 0.253173, 7.338879], [9.053211, 5.513965, 6.108823], [7.367831, 3.227324, 6.072284], [9.056237, 0.971799, 6.344238]]}, "relaxed_by_dft_angstrom": {"symbols": ["Ta", "Ta", "Ta", "Ta", "Ta", "Ta", "Ta", "Ta", "Ta", "Ta", "Ta", "Ta", "Ta", "Ta", "Ta", "Ta", "Ta", "Ta", "Ta", "Ta", "Ta", "Ta", "Ta", "Ta", "Ta", "Ta", "Ta", "Ta", "Ta", "Ta", "Ta", "Ta", "Ta", "Ta", "Ta", "Ta", "Ta", "Ta", "Ta", "Ta", "Ta", "Ta", "Ta", "Ta", "Ta", "Ta", "Ta", "Ta", "Ta", "Ta", "Ta", "Ta", "Ta", "Ta", "Ta", "Ta", "Ta", "Ta", "Ta", "Ta", "Ta", "Ta", "Ta", "Ta", "Ta", "Ta", "Ta", "Ta", "Ta", "Ta", "Ta", "Ta", "Ta", "Ta", "Ta", "Ta", "Ta", "Ta", "Ta", "Ta", "Ta", "Ta", "Ta", "Ta", "Pd"], "cell": [[9.9156, 0.0, 0.0], [0.0, 7.390652, 0.0], [-0.110173, -1.354953, 21.16825]], "positions": [[2.358429, 5.685555, 16.454717], [0.716389, 3.402535, 17.241363], [2.372042, 1.142932, 17.727348], [0.707369, -1.02644, 18.554784], [2.360077, 4.108169, 19.355635], [0.705931, 1.866256, 20.046324], [2.360382, -0.327998, 20.760804], [0.810563, 6.160193, 0.366039], [2.463562, 3.959979, 1.106031], [0.808047, 1.732447, 1.803793], [2.500996, 6.848031, 2.540427], [0.801394, 4.70751, 3.440692], [2.452644, 2.448943, 3.952365], [0.921567, 0.113269, 4.57286], [2.37856, 2.86002, 15.181125], [0.731755, 0.542185, 15.205025], [2.397909, 5.85074, 13.857478], [0.749872, 3.615787, 13.140049], [2.401759, 1.332547, 12.637372], [0.733344, 6.541567, 11.720557], [2.415013, 4.323415, 10.987304], [0.765803, 2.054451, 10.335666], [2.471412, -0.172368, 9.728455], [0.810181, 5.046395, 8.598396], [2.469987, 2.792134, 8.243982], [1.347284, 0.304216, 7.376236], [2.487695, 5.333604, 5.829799], [0.831823, 3.128634, 6.091561], [5.667425, 5.686504, 16.456329], [4.023619, 3.400092, 17.23567], [5.676647, 1.142396, 17.72723], [4.018523, -1.024798, 18.560801], [5.668499, 4.10797, 19.356575], [4.013648, 1.864698, 20.037128], [5.662654, -0.328424, 20.76175], [4.118203, 6.158704, 0.360817], [5.770024, 3.959636, 1.106057], [4.114258, 1.739191, 1.79689], [5.720979, 6.846626, 2.537677], [4.109036, 4.655734, 3.403468], [5.761631, 2.445959, 3.951894], [4.104476, 0.131669, 4.757059], [5.710795, 2.86282, 15.181192], [4.045208, 0.533459, 15.202053], [5.747693, 5.849903, 13.858984], [4.065086, 3.6139, 13.170786], [5.730988, 1.332867, 12.635945], [4.072338, 6.536194, 11.841433], [5.734297, 4.323685, 10.985579], [4.07798, 2.100231, 10.404269], [5.690578, -0.169944, 9.724168], [4.083809, 5.064144, 8.58861], [5.708747, 2.794832, 8.245447], [4.089768, 0.388867, 7.497821], [5.710935, 5.33327, 5.829305], [4.100886, 2.939845, 6.081288], [8.969086, 5.689438, 16.420374], [7.330317, 3.403214, 17.241624], [8.980222, 1.14243, 17.73186], [7.329884, -1.028372, 18.55894], [8.972669, 4.105425, 19.358582], [7.320081, 1.866079, 20.046843], [8.9702, -0.326863, 20.754219], [7.427148, 6.15971, 0.365334], [9.074371, 3.964536, 1.124259], [7.421161, 1.732278, 1.804289], [9.070348, 6.884577, 2.537295], [7.418294, 4.70513, 3.440196], [9.066219, 2.467479, 3.914886], [7.288454, 0.107888, 4.566704], [9.002583, 2.88095, 15.176264], [7.357123, 0.54615, 15.193225], [9.029306, 5.884422, 13.797077], [7.381436, 3.614345, 13.139154], [9.023944, 1.355223, 12.60383], [7.409759, 6.541365, 11.721287], [9.032835, 4.316488, 10.924182], [7.392182, 2.055457, 10.335311], [9.037651, -0.159056, 9.329494], [7.359435, 5.049941, 8.596713], [9.044847, 2.774703, 8.257081], [6.828455, 0.311489, 7.365864], [9.057486, 5.47621, 6.009491], [7.364222, 3.129858, 6.090609], [9.05202, 0.957437, 6.316677]]}}], "run_times": ["r²SCAN equation of state in the DFT code (1 atoms): 13 s on 16 vCPUs (Intel Xeon).", "vibrations with the learned potential PET-OMat (128 atoms): 99 s on 16 vCPUs (AMD EPYC).", "search for sites, and vibrations, with the learned potential PET-OMat, 4 runs (80 to 128 atoms): 143 to 257 s each on 16 vCPUs (AMD EPYC, Intel Xeon).", "r²SCAN relaxation, 15 runs (80 to 128 atoms): 41 to 1,486 s each on 16 vCPUs (AMD EPYC, Intel Xeon).", "search for the boundary's structure with the learned potential PET-OMat, 3 runs (80 to 108 atoms): 35 to 61 s each on 16 vCPUs (AMD EPYC)."]}